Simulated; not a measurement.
{"material": "Ru in Au at 750 K", "family": "solutes at the grain boundaries of liners, plugs and other chip metals", "design": {"metal": "Au", "solute": "Ru", "kelvin": 750}, "subject": "A solute's segregation to high-angle grain boundaries of a metal", "method": "The DFT code: r²SCAN with PAW at 420 eV and Gaussian smearing of 0.2 eV, extrapolated to none, with spin where the host is Co, and a starting spin on solutes that may keep one. One solute lies in a crystal of 96 to 128 atoms, or at one of three high-angle boundaries in a periodic bicrystal of 80 to 112. The learned potential PET-OMat (or PET-MAD, for Ti, and for O and F in Co, Mo and W) picks up to four sites at each, and DFT relaxes them. The boundaries' widths, the harmonic vibrations and the thermal expansion come from such a potential. White and Coghlan's isotherm combines the sites. Each energy is corrected, from DFT's stress, for the strain that the cell would release if the grain could swell or the boundary widen. The boundary's stiffness is the potential's.", "check_against_measurements": {"summary": "No usable free energy of one solute was found measured in any of these metals, so the checks are on others. On fourteen pairs in Cu, Ni, Al, Pt and Nb, the change between two solutes was 0.28 eV off, against 0.46 for predicting no change, and on ten in Fe it was 0.55 against 0.35, mostly since P and S were 1.1 and 0.7 eV too strong, with nearly every large change in the right direction. The measured values were about 0.6 of ours, so the error grows with the strength. Four pairs in hcp metals were checked, which is too few for a verdict. Ca and Y in Mg (−0.37 and −0.25 eV) were near the −0.32 and −0.27 that we derived from single boundaries' profiles (Mouhib 2024, whose own value from the peak is about −0.16, and Robson 2016). Co and Cr in Zr were too strong by 1.2 and 0.5 eV, against tracer diffusion's −0.07 and 0 (Corvalán Moya 2007), and the cause is unchecked. In an as-grown Ru film, which needn't be at equilibrium, one impurity that segregates in our calculation wasn't enriched at the boundaries (Wang and co-workers). Nothing checks the deepest site or the added volume, and the clean boundaries' energies, which the reports print, failed a check against hot metals, by threefold in W and Mo.", "properties": {"free energy of segregation to the boundaries": {"bar": "unchecked", "least_change_taken_as_resolved": "0.7 eV"}}, "failed": {"a clean boundary's energy": "an error in a change of 0.60 in the logarithm, against a bar of 0.30 and 0.50 for predicting no change"}}, "limits": "Three ordered boundaries stand for a polycrystal's. The sites fill independently, so solutes neither attract nor repel one another, beyond their own images 5 to 10 Å away. Whether the solute would dissolve or precipitate isn't tested. A site is set aside if the boundary rebuilds around it and stays so without the solute. In the small cell one grain can slide about 1 Å towards a solute. Such sites are kept, and their number is rough. A solute with no preference comes out near −0.05 eV, since the sites that are counted can make several monolayers. The boundaries in Ti, hcp Co and Au include twins or other boundaries of low energy, since some that are more general rebuild in the potential. r²SCAN in the DFT code gives hcp Co a fault of −75 mJ/m², against a measured 27 (Korner 1983), and magnetises Pd, which is held nonmagnetic here. The causes are unchecked. A solute with spin starts from one state in each cell, and no lower one is sought. In test cells of non-magnetic metals, of which only Cu's had a grain boundary, other starts lowered none by more than 0.13 eV, except Co in Au (0.7 eV). At the twist boundaries of Ti and hcp Co, the k-mesh lacks some of the cell's symmetry along its long axis, which the DFT code may warn of. The effect wasn't measured.", "values": [{"property": "volume that one dissolved atom adds", "value": -2.459, "unit": "Å³"}, {"property": "free energy of segregation to the boundaries", "value": -0.132, "unit": "eV"}, {"property": "segregation energy at the deepest site that was calculated", "value": 0.009, "unit": "eV"}], "free_energy_of_segregation_eV_by_kelvin": {"400": -0.054, "500": -0.074, "600": -0.096, "700": -0.119, "800": -0.144, "900": -0.169}, "report": "Au is fcc here, with a = 4.124 Å and a bulk modulus of 153 GPa.\nIn the grain, Ru (in place of one Au, 12 neighbours at 2.88 Å and the next at 4.14, +1.8 µB) changes the volume by -2.46 Å³, or -14% of one Au atom's. The learned potential PET-OMat relaxed that cell, and r²SCAN relaxed it further.\nThe energy to move one Ru from the grain to each site, without vibrations, so that a negative one attracts it. The learned potential PET-OMat picked and first relaxed these sites, and r²SCAN in the DFT code relaxed them further wherever its forces asked for that. A site's number names a place in that clean boundary, and is the same for every solute in this metal. Its count can take in other sites that are nearly alike.\n  Σ9(221) tilt, clean 0.28 J/m² at 0 K:\n    +0.03 eV, counted as 7.8 sites/nm² (in place of one Au, 0.0 Å from site 9, with like sites only 2.92 Å apart, 12 neighbours at 2.82–2.91 Å and the next at 4.08, +1.8 µB)\n    +0.05 eV, counted as 3.9 sites/nm² (in place of one Au, 0.0 Å from site 8, with like sites only 2.91 Å apart, 12 neighbours at 2.86–3.00 Å and the next at 4.04, +1.9 µB)\n    +0.10 eV, counted as 3.9 sites/nm² (in place of one Au, 0.0 Å from site 10, with like sites only 2.92 Å apart, 12 neighbours at 2.83–2.94 Å and the next at 4.10, +1.9 µB)\n  Σ11(113) tilt, clean 0.12 J/m² at 0 K:\n    +0.01 eV, counted as 21.3 sites/nm² (in place of one Au, 0.0 Å from site 2, with like sites only 2.92 Å apart, 12 neighbours at 2.83–2.95 Å and the next at 4.11, +1.9 µB)\n    +0.13 eV, counted as 14.2 sites/nm² (in place of one Au, 0.0 Å from site 1, with like sites only 2.75 Å apart, 11 neighbours at 2.71–2.93 Å and the next at 4.01, +1.9 µB)\n    +0.18 eV, counted as 7.1 sites/nm² (in place of one Au, 0.0 Å from site 3, with like sites only 2.92 Å apart, 12 neighbours at 2.89–2.98 Å and the next at 4.14, +2.0 µB)\n  Σ5(100) twist, clean 0.32 J/m² at 0 K:\n    +0.02 eV, counted as 23.5 sites/nm² (in place of one Au, 0.0 Å from site 5, 12 neighbours at 2.85–2.90 Å and the next at 4.10, +1.8 µB)\n    +0.20 eV, counted as 18.8 sites/nm² (in place of one Au, 0.1 Å from site 1, with like sites only 2.70 Å apart, 10 neighbours at 2.65–2.92 Å and the next at 3.81, +1.9 µB)\n    +0.23 eV, counted as 4.7 sites/nm² (in place of one Au, 0.0 Å from site 2, 12 neighbours at 2.92–3.06 Å and the next at 4.09, +2.1 µB)\nTo the three boundaries together, at 750 K and a quarter of a monolayer, the free energy of segregation is -0.13 eV. It would be -0.02 without the vibrations and thermal expansion, which are the learned potential's, on the structures that it relaxed.", "cells": [{"cell": "clean grain", "dft_version": "0.2.0", "k_mesh": [6, 6, 6], "energy_eV": -1421658.4147126144, "stress_GPa": [[-0.0061, 0.0, 0.0], [0.0, -0.0061, 0.0], [0.0, 0.0, -0.0061]], "total_site_moment_bohr_magnetons": 0.0, "start_made_by": "the ideal lattice", "start_angstrom": {"symbols": ["Au", "Au", "Au", "Au", "Au", "Au", "Au", "Au", "Au", "Au", "Au", "Au", "Au", "Au", "Au", "Au", "Au", "Au", "Au", "Au", "Au", "Au", "Au", "Au", "Au", "Au", "Au", "Au", "Au", "Au", "Au", "Au", "Au", "Au", "Au", "Au", "Au", "Au", "Au", "Au", "Au", "Au", "Au", "Au", "Au", "Au", "Au", "Au", "Au", "Au", "Au", "Au", "Au", "Au", "Au", "Au", "Au", "Au", "Au", "Au", "Au", "Au", "Au", "Au", "Au", "Au", "Au", "Au", "Au", "Au", "Au", "Au", "Au", "Au", "Au", "Au", "Au", "Au", "Au", "Au", "Au", "Au", "Au", "Au", "Au", "Au", "Au", "Au", "Au", "Au", "Au", "Au", "Au", "Au", "Au", "Au", "Au", "Au", "Au", "Au", "Au", "Au", "Au", "Au", "Au", "Au", "Au", "Au"], "cell": [[12.3729, 0.0, 0.0], [0.0, 12.3729, 0.0], [0.0, 0.0, 12.3729]], "positions": [[0.0, 0.0, 0.0], [0.0, 2.06215, 2.06215], [2.06215, 0.0, 2.06215], [2.06215, 2.06215, 0.0], [0.0, 0.0, 4.1243], [0.0, 2.06215, 6.18645], [2.06215, 0.0, 6.18645], [2.06215, 2.06215, 4.1243], [0.0, 0.0, 8.2486], [0.0, 2.06215, 10.31075], [2.06215, 0.0, 10.31075], [2.06215, 2.06215, 8.2486], [0.0, 4.1243, 0.0], [0.0, 6.18645, 2.06215], [2.06215, 4.1243, 2.06215], [2.06215, 6.18645, 0.0], [0.0, 4.1243, 4.1243], [0.0, 6.18645, 6.18645], [2.06215, 4.1243, 6.18645], [2.06215, 6.18645, 4.1243], [0.0, 4.1243, 8.2486], [0.0, 6.18645, 10.31075], [2.06215, 4.1243, 10.31075], [2.06215, 6.18645, 8.2486], [0.0, 8.2486, 0.0], [0.0, 10.31075, 2.06215], [2.06215, 8.2486, 2.06215], [2.06215, 10.31075, 0.0], [0.0, 8.2486, 4.1243], [0.0, 10.31075, 6.18645], [2.06215, 8.2486, 6.18645], [2.06215, 10.31075, 4.1243], [0.0, 8.2486, 8.2486], [0.0, 10.31075, 10.31075], [2.06215, 8.2486, 10.31075], [2.06215, 10.31075, 8.2486], [4.1243, 0.0, 0.0], [4.1243, 2.06215, 2.06215], [6.18645, 0.0, 2.06215], [6.18645, 2.06215, 0.0], [4.1243, 0.0, 4.1243], [4.1243, 2.06215, 6.18645], [6.18645, 0.0, 6.18645], [6.18645, 2.06215, 4.1243], [4.1243, 0.0, 8.2486], [4.1243, 2.06215, 10.31075], [6.18645, 0.0, 10.31075], [6.18645, 2.06215, 8.2486], [4.1243, 4.1243, 0.0], [4.1243, 6.18645, 2.06215], [6.18645, 4.1243, 2.06215], [6.18645, 6.18645, 0.0], [4.1243, 4.1243, 4.1243], [4.1243, 6.18645, 6.18645], [6.18645, 4.1243, 6.18645], [6.18645, 6.18645, 4.1243], [4.1243, 4.1243, 8.2486], [4.1243, 6.18645, 10.31075], [6.18645, 4.1243, 10.31075], [6.18645, 6.18645, 8.2486], [4.1243, 8.2486, 0.0], [4.1243, 10.31075, 2.06215], [6.18645, 8.2486, 2.06215], [6.18645, 10.31075, 0.0], [4.1243, 8.2486, 4.1243], [4.1243, 10.31075, 6.18645], [6.18645, 8.2486, 6.18645], [6.18645, 10.31075, 4.1243], [4.1243, 8.2486, 8.2486], [4.1243, 10.31075, 10.31075], [6.18645, 8.2486, 10.31075], [6.18645, 10.31075, 8.2486], [8.2486, 0.0, 0.0], [8.2486, 2.06215, 2.06215], [10.31075, 0.0, 2.06215], [10.31075, 2.06215, 0.0], [8.2486, 0.0, 4.1243], [8.2486, 2.06215, 6.18645], [10.31075, 0.0, 6.18645], [10.31075, 2.06215, 4.1243], [8.2486, 0.0, 8.2486], [8.2486, 2.06215, 10.31075], [10.31075, 0.0, 10.31075], [10.31075, 2.06215, 8.2486], [8.2486, 4.1243, 0.0], [8.2486, 6.18645, 2.06215], [10.31075, 4.1243, 2.06215], [10.31075, 6.18645, 0.0], [8.2486, 4.1243, 4.1243], [8.2486, 6.18645, 6.18645], [10.31075, 4.1243, 6.18645], [10.31075, 6.18645, 4.1243], [8.2486, 4.1243, 8.2486], [8.2486, 6.18645, 10.31075], [10.31075, 4.1243, 10.31075], [10.31075, 6.18645, 8.2486], [8.2486, 8.2486, 0.0], [8.2486, 10.31075, 2.06215], [10.31075, 8.2486, 2.06215], [10.31075, 10.31075, 0.0], [8.2486, 8.2486, 4.1243], [8.2486, 10.31075, 6.18645], [10.31075, 8.2486, 6.18645], [10.31075, 10.31075, 4.1243], [8.2486, 8.2486, 8.2486], [8.2486, 10.31075, 10.31075], [10.31075, 8.2486, 10.31075], [10.31075, 10.31075, 8.2486]]}, "relaxed_by_dft_angstrom": {"symbols": ["Au", "Au", "Au", "Au", "Au", "Au", "Au", "Au", "Au", "Au", "Au", "Au", "Au", "Au", "Au", "Au", "Au", "Au", "Au", "Au", "Au", "Au", "Au", "Au", "Au", "Au", "Au", "Au", "Au", "Au", "Au", "Au", "Au", "Au", "Au", "Au", "Au", "Au", "Au", "Au", "Au", "Au", "Au", "Au", "Au", "Au", "Au", "Au", "Au", "Au", "Au", "Au", "Au", "Au", "Au", "Au", "Au", "Au", "Au", "Au", "Au", "Au", "Au", "Au", "Au", "Au", "Au", "Au", "Au", "Au", "Au", "Au", "Au", "Au", "Au", "Au", "Au", "Au", "Au", "Au", "Au", "Au", "Au", "Au", "Au", "Au", "Au", "Au", "Au", "Au", "Au", "Au", "Au", "Au", "Au", "Au", "Au", "Au", "Au", "Au", "Au", "Au", "Au", "Au", "Au", "Au", "Au", "Au"], "cell": [[12.3729, 0.0, 0.0], [0.0, 12.3729, 0.0], [0.0, 0.0, 12.3729]], "positions": [[0.0, 0.0, 0.0], [0.0, 2.06215, 2.06215], [2.06215, 0.0, 2.06215], [2.06215, 2.06215, 0.0], [0.0, 0.0, 4.1243], [0.0, 2.06215, 6.18645], [2.06215, 0.0, 6.18645], [2.06215, 2.06215, 4.1243], [0.0, 0.0, 8.2486], [0.0, 2.06215, 10.31075], [2.06215, 0.0, 10.31075], [2.06215, 2.06215, 8.2486], [0.0, 4.1243, 0.0], [0.0, 6.18645, 2.06215], [2.06215, 4.1243, 2.06215], [2.06215, 6.18645, 0.0], [0.0, 4.1243, 4.1243], [0.0, 6.18645, 6.18645], [2.06215, 4.1243, 6.18645], [2.06215, 6.18645, 4.1243], [0.0, 4.1243, 8.2486], [0.0, 6.18645, 10.31075], [2.06215, 4.1243, 10.31075], [2.06215, 6.18645, 8.2486], [0.0, 8.2486, 0.0], [0.0, 10.31075, 2.06215], [2.06215, 8.2486, 2.06215], [2.06215, 10.31075, 0.0], [0.0, 8.2486, 4.1243], [0.0, 10.31075, 6.18645], [2.06215, 8.2486, 6.18645], [2.06215, 10.31075, 4.1243], [0.0, 8.2486, 8.2486], [0.0, 10.31075, 10.31075], [2.06215, 8.2486, 10.31075], [2.06215, 10.31075, 8.2486], [4.1243, 0.0, 0.0], [4.1243, 2.06215, 2.06215], [6.18645, 0.0, 2.06215], [6.18645, 2.06215, 0.0], [4.1243, 0.0, 4.1243], [4.1243, 2.06215, 6.18645], [6.18645, 0.0, 6.18645], [6.18645, 2.06215, 4.1243], [4.1243, 0.0, 8.2486], [4.1243, 2.06215, 10.31075], [6.18645, 0.0, 10.31075], [6.18645, 2.06215, 8.2486], [4.1243, 4.1243, 0.0], [4.1243, 6.18645, 2.06215], [6.18645, 4.1243, 2.06215], [6.18645, 6.18645, 0.0], [4.1243, 4.1243, 4.1243], [4.1243, 6.18645, 6.18645], [6.18645, 4.1243, 6.18645], [6.18645, 6.18645, 4.1243], [4.1243, 4.1243, 8.2486], [4.1243, 6.18645, 10.31075], [6.18645, 4.1243, 10.31075], [6.18645, 6.18645, 8.2486], [4.1243, 8.2486, 0.0], [4.1243, 10.31075, 2.06215], [6.18645, 8.2486, 2.06215], [6.18645, 10.31075, 0.0], [4.1243, 8.2486, 4.1243], [4.1243, 10.31075, 6.18645], [6.18645, 8.2486, 6.18645], [6.18645, 10.31075, 4.1243], [4.1243, 8.2486, 8.2486], [4.1243, 10.31075, 10.31075], [6.18645, 8.2486, 10.31075], [6.18645, 10.31075, 8.2486], [8.2486, 0.0, 0.0], [8.2486, 2.06215, 2.06215], [10.31075, 0.0, 2.06215], [10.31075, 2.06215, 0.0], [8.2486, 0.0, 4.1243], [8.2486, 2.06215, 6.18645], [10.31075, 0.0, 6.18645], [10.31075, 2.06215, 4.1243], [8.2486, 0.0, 8.2486], [8.2486, 2.06215, 10.31075], [10.31075, 0.0, 10.31075], [10.31075, 2.06215, 8.2486], [8.2486, 4.1243, 0.0], [8.2486, 6.18645, 2.06215], [10.31075, 4.1243, 2.06215], [10.31075, 6.18645, 0.0], [8.2486, 4.1243, 4.1243], [8.2486, 6.18645, 6.18645], [10.31075, 4.1243, 6.18645], [10.31075, 6.18645, 4.1243], [8.2486, 4.1243, 8.2486], [8.2486, 6.18645, 10.31075], [10.31075, 4.1243, 10.31075], [10.31075, 6.18645, 8.2486], [8.2486, 8.2486, 0.0], [8.2486, 10.31075, 2.06215], [10.31075, 8.2486, 2.06215], [10.31075, 10.31075, 0.0], [8.2486, 8.2486, 4.1243], [8.2486, 10.31075, 6.18645], [10.31075, 8.2486, 6.18645], [10.31075, 10.31075, 4.1243], [8.2486, 8.2486, 8.2486], [8.2486, 10.31075, 10.31075], [10.31075, 8.2486, 10.31075], [10.31075, 10.31075, 8.2486]]}}, {"cell": "grain with one Ru", "site": "in place of one Au, 12 neighbours at 2.88 Å and the next at 4.14, +1.8 µB", "energy_from_the_grain_eV": 0.0, "dft_version": "0.2.0", "k_mesh": [6, 6, 6], "energy_eV": -1414384.2320673289, "stress_GPa": [[0.1923, -0.0, -0.0], [-0.0, 0.1923, -0.0], [-0.0, -0.0, 0.1923]], "total_site_moment_bohr_magnetons": 1.8, "start_made_by": "relaxation in the learned potential PET-OMat", "start_angstrom": {"symbols": ["Ru", "Au", "Au", "Au", "Au", "Au", "Au", "Au", "Au", "Au", "Au", "Au", "Au", "Au", "Au", "Au", "Au", "Au", "Au", "Au", "Au", "Au", "Au", "Au", "Au", "Au", "Au", "Au", "Au", "Au", "Au", "Au", "Au", "Au", "Au", "Au", "Au", "Au", "Au", "Au", "Au", "Au", "Au", "Au", "Au", "Au", "Au", "Au", "Au", "Au", "Au", "Au", "Au", "Au", "Au", "Au", "Au", "Au", "Au", "Au", "Au", "Au", "Au", "Au", "Au", "Au", "Au", "Au", "Au", "Au", "Au", "Au", "Au", "Au", "Au", "Au", "Au", "Au", "Au", "Au", "Au", "Au", "Au", "Au", "Au", "Au", "Au", "Au", "Au", "Au", "Au", "Au", "Au", "Au", "Au", "Au", "Au", "Au", "Au", "Au", "Au", "Au", "Au", "Au", "Au", "Au", "Au", "Au"], "cell": [[12.3729, 0.0, 0.0], [0.0, 12.3729, 0.0], [0.0, 0.0, 12.3729]], "positions": [[0.001141, 0.002503, 0.005775], [0.001141, 2.033217, 2.036489], [2.031855, 0.002503, 2.036489], [2.031855, 2.033217, 0.005775], [0.001141, 0.002503, 4.154244], [0.001141, 2.073507, 6.192225], [2.072145, 0.002503, 6.192225], [2.058412, 2.059774, 4.123695], [0.001141, 0.002503, 8.230207], [0.001141, 2.033217, 10.347962], [2.031855, 0.002503, 10.347962], [2.058412, 2.059774, 8.260755], [0.001141, 4.150972, 0.005775], [0.001141, 6.188953, 2.076779], [2.058412, 4.120423, 2.063046], [2.072145, 6.188953, 0.005775], [0.001141, 4.112281, 4.115553], [0.001141, 6.188953, 6.192225], [2.061521, 4.126973, 6.192225], [2.061521, 6.188953, 4.130245], [0.001141, 4.112281, 8.268897], [0.001141, 6.188953, 10.307672], [2.058412, 4.120423, 10.321405], [2.061521, 6.188953, 8.254205], [0.001141, 8.226935, 0.005775], [0.001141, 10.34469, 2.036489], [2.058412, 8.257483, 2.063046], [2.031855, 10.34469, 0.005775], [0.001141, 8.265625, 4.115553], [0.001141, 10.3044, 6.192225], [2.061521, 8.250933, 6.192225], [2.058412, 10.318133, 4.123695], [0.001141, 8.265625, 8.268897], [0.001141, 10.34469, 10.347962], [2.058412, 8.257483, 10.321405], [2.058412, 10.318133, 8.260755], [4.14961, 0.002503, 0.005775], [4.119061, 2.059774, 2.063046], [6.187591, 0.002503, 2.076779], [6.187591, 2.073507, 0.005775], [4.11092, 0.002503, 4.115553], [4.125611, 2.062883, 6.192225], [6.187591, 0.002503, 6.192225], [6.187591, 2.062883, 4.130245], [4.11092, 0.002503, 8.268897], [4.119061, 2.059774, 10.321405], [6.187591, 0.002503, 10.307672], [6.187591, 2.062883, 8.254205], [4.11092, 4.112281, 0.005775], [4.125611, 6.188953, 2.066155], [6.187591, 4.126973, 2.066155], [6.187591, 6.188953, 0.005775], [4.122192, 4.123554, 4.126826], [4.124878, 6.188953, 6.192225], [6.187591, 4.126239, 6.192225], [6.187591, 6.188953, 4.129512], [4.122192, 4.123554, 8.257625], [4.125611, 6.188953, 10.318296], [6.187591, 4.126973, 10.318296], [6.187591, 6.188953, 8.254939], [4.11092, 8.265625, 0.005775], [4.119061, 10.318133, 2.063046], [6.187591, 8.250933, 2.066155], [6.187591, 10.3044, 0.005775], [4.122192, 8.254353, 4.126826], [4.125611, 10.315024, 6.192225], [6.187591, 8.251667, 6.192225], [6.187591, 10.315024, 4.130245], [4.122192, 8.254353, 8.257625], [4.119061, 10.318133, 10.321405], [6.187591, 8.250933, 10.318296], [6.187591, 10.315024, 8.254205], [8.225573, 0.002503, 0.005775], [8.256122, 2.059774, 2.063046], [10.343328, 0.002503, 2.036489], [10.343328, 2.033217, 0.005775], [8.264263, 0.002503, 4.115553], [8.249572, 2.062883, 6.192225], [10.303038, 0.002503, 6.192225], [10.316771, 2.059774, 4.123695], [8.264263, 0.002503, 8.268897], [8.256122, 2.059774, 10.321405], [10.343328, 0.002503, 10.347962], [10.316771, 2.059774, 8.260755], [8.264263, 4.112281, 0.005775], [8.249572, 6.188953, 2.066155], [10.316771, 4.120423, 2.063046], [10.303038, 6.188953, 0.005775], [8.252991, 4.123554, 4.126826], [8.250305, 6.188953, 6.192225], [10.313662, 4.126973, 6.192225], [10.313662, 6.188953, 4.130245], [8.252991, 4.123554, 8.257625], [8.249572, 6.188953, 10.318296], [10.316771, 4.120423, 10.321405], [10.313662, 6.188953, 8.254205], [8.264263, 8.265625, 0.005775], [8.256122, 10.318133, 2.063046], [10.316771, 8.257483, 2.063046], [10.343328, 10.34469, 0.005775], [8.252991, 8.254353, 4.126826], [8.249572, 10.315024, 6.192225], [10.313662, 8.250933, 6.192225], [10.316771, 10.318133, 4.123695], [8.252991, 8.254353, 8.257625], [8.256122, 10.318133, 10.321405], [10.316771, 8.257483, 10.321405], [10.316771, 10.318133, 8.260755]]}, "relaxed_by_dft_angstrom": {"symbols": ["Ru", "Au", "Au", "Au", "Au", "Au", "Au", "Au", "Au", "Au", "Au", "Au", "Au", "Au", "Au", "Au", "Au", "Au", "Au", "Au", "Au", "Au", "Au", "Au", "Au", "Au", "Au", "Au", "Au", "Au", "Au", "Au", "Au", "Au", "Au", "Au", "Au", "Au", "Au", "Au", "Au", "Au", "Au", "Au", "Au", "Au", "Au", "Au", "Au", "Au", "Au", "Au", "Au", "Au", "Au", "Au", "Au", "Au", "Au", "Au", "Au", "Au", "Au", "Au", "Au", "Au", "Au", "Au", "Au", "Au", "Au", "Au", "Au", "Au", "Au", "Au", "Au", "Au", "Au", "Au", "Au", "Au", "Au", "Au", "Au", "Au", "Au", "Au", "Au", "Au", "Au", "Au", "Au", "Au", "Au", "Au", "Au", "Au", "Au", "Au", "Au", "Au", "Au", "Au", "Au", "Au", "Au", "Au"], "cell": [[12.3729, 0.0, 0.0], [0.0, 12.3729, 0.0], [0.0, 0.0, 12.3729]], "positions": [[0.001141, 0.002503, 0.005775], [0.001141, 2.040098, 2.04337], [2.038736, 0.002503, 2.04337], [2.038736, 2.040098, 0.005775], [0.001141, 0.002503, 4.143557], [0.001141, 2.068406, 6.192225], [2.067045, 0.002503, 6.192225], [2.06075, 2.062112, 4.125516], [0.001141, 0.002503, 8.240893], [0.001141, 2.040098, 10.341081], [2.038736, 0.002503, 10.341081], [2.06075, 2.062112, 8.258935], [0.001141, 4.140285, 0.005775], [0.001141, 6.188953, 2.071678], [2.06075, 4.122244, 2.065384], [2.067045, 6.188953, 0.005775], [0.001141, 4.116732, 4.120004], [0.001141, 6.188953, 6.192225], [2.060887, 4.126453, 6.192225], [2.060887, 6.188953, 4.129725], [0.001141, 4.116732, 8.264446], [0.001141, 6.188953, 10.312772], [2.06075, 4.122244, 10.319066], [2.060887, 6.188953, 8.254725], [0.001141, 8.237621, 0.005775], [0.001141, 10.337809, 2.04337], [2.06075, 8.255663, 2.065384], [2.038736, 10.337809, 0.005775], [0.001141, 8.261174, 4.120004], [0.001141, 10.3095, 6.192225], [2.060887, 8.251453, 6.192225], [2.06075, 10.315794, 4.125516], [0.001141, 8.261174, 8.264446], [0.001141, 10.337809, 10.341081], [2.06075, 8.255663, 10.319066], [2.06075, 10.315794, 8.258935], [4.138924, 0.002503, 0.005775], [4.120882, 2.062112, 2.065384], [6.187591, 0.002503, 2.071678], [6.187591, 2.068406, 0.005775], [4.11537, 0.002503, 4.120004], [4.125092, 2.062249, 6.192225], [6.187591, 0.002503, 6.192225], [6.187591, 2.062249, 4.129725], [4.11537, 0.002503, 8.264446], [4.120882, 2.062112, 10.319066], [6.187591, 0.002503, 10.312772], [6.187591, 2.062249, 8.254725], [4.11537, 4.116732, 0.005775], [4.125092, 6.188953, 2.065521], [6.187591, 4.126453, 2.065521], [6.187591, 6.188953, 0.005775], [4.124526, 4.125888, 4.12916], [4.124055, 6.188953, 6.192225], [6.187591, 4.125417, 6.192225], [6.187591, 6.188953, 4.128689], [4.124526, 4.125888, 8.25529], [4.125092, 6.188953, 10.31893], [6.187591, 4.126453, 10.31893], [6.187591, 6.188953, 8.255762], [4.11537, 8.261174, 0.005775], [4.120882, 10.315794, 2.065384], [6.187591, 8.251453, 2.065521], [6.187591, 10.3095, 0.005775], [4.124526, 8.252018, 4.12916], [4.125092, 10.315658, 6.192225], [6.187591, 8.25249, 6.192225], [6.187591, 10.315658, 4.129725], [4.124526, 8.252018, 8.25529], [4.120882, 10.315794, 10.319066], [6.187591, 8.251453, 10.31893], [6.187591, 10.315658, 8.254725], [8.236259, 0.002503, 0.005775], [8.254301, 2.062112, 2.065384], [10.336447, 0.002503, 2.04337], [10.336447, 2.040098, 0.005775], [8.259812, 0.002503, 4.120004], [8.250091, 2.062249, 6.192225], [10.308138, 0.002503, 6.192225], [10.314432, 2.062112, 4.125516], [8.259812, 0.002503, 8.264446], [8.254301, 2.062112, 10.319066], [10.336447, 0.002503, 10.341081], [10.314432, 2.062112, 8.258935], [8.259812, 4.116732, 0.005775], [8.250091, 6.188953, 2.065521], [10.314432, 4.122244, 2.065384], [10.308138, 6.188953, 0.005775], [8.250656, 4.125888, 4.12916], [8.251128, 6.188953, 6.192225], [10.314296, 4.126453, 6.192225], [10.314296, 6.188953, 4.129725], [8.250656, 4.125888, 8.25529], [8.250091, 6.188953, 10.31893], [10.314432, 4.122244, 10.319066], [10.314296, 6.188953, 8.254725], [8.259812, 8.261174, 0.005775], [8.254301, 10.315794, 2.065384], [10.314432, 8.255663, 2.065384], [10.336447, 10.337809, 0.005775], [8.250656, 8.252018, 4.12916], [8.250091, 10.315658, 6.192225], [10.314296, 8.251453, 6.192225], [10.314432, 10.315794, 4.125516], [8.250656, 8.252018, 8.25529], [8.254301, 10.315794, 10.319066], [10.314432, 8.255663, 10.319066], [10.314432, 10.315794, 8.258935]]}}, {"cell": "clean Σ9(221) tilt boundary", "k_mesh": [4, 4, 2], "energy_eV": -1263693.6479817806, "stress_GPa": [[1.8215, -0.0, -0.0], [-0.0, 0.8446, -0.0224], [-0.0, -0.0224, 0.1522]], "total_site_moment_bohr_magnetons": 0.0, "start_made_by": "relaxation in the learned potential PET-OMat", "start_angstrom": {"symbols": ["Au", "Au", "Au", "Au", "Au", "Au", "Au", "Au", "Au", "Au", "Au", "Au", "Au", "Au", "Au", "Au", "Au", "Au", "Au", "Au", "Au", "Au", "Au", "Au", "Au", "Au", "Au", "Au", "Au", "Au", "Au", "Au", "Au", "Au", "Au", "Au", "Au", "Au", "Au", "Au", "Au", "Au", "Au", "Au", "Au", "Au", "Au", "Au", "Au", "Au", "Au", "Au", "Au", "Au", "Au", "Au", "Au", "Au", "Au", "Au", "Au", "Au", "Au", "Au", "Au", "Au", "Au", "Au", "Au", "Au", "Au", "Au", "Au", "Au", "Au", "Au", "Au", "Au", "Au", "Au", "Au", "Au", "Au", "Au", "Au", "Au", "Au", "Au", "Au", "Au", "Au", "Au", "Au", "Au", "Au", "Au"], "cell": [[8.748961, -0.0, -0.0], [-0.0, 8.748961, -0.0], [-0.0, 0.874896, 22.723757]], "positions": [[0.733412, 8.960013, 17.651786], [2.191572, 2.654693, 18.190773], [0.733412, 5.008933, 18.8799], [2.191572, 7.443583, 19.701152], [0.733412, 1.157521, 20.371398], [2.191572, 3.588873, 20.951993], [0.733412, 5.997183, 21.730097], [2.191572, 8.419217, 22.417087], [0.733412, 1.274692, 0.333305], [2.191572, 3.696726, 1.020296], [0.733412, 6.105035, 1.798399], [2.191572, 8.536388, 2.378995], [0.733412, 2.250326, 3.049241], [2.191572, 4.684976, 3.870492], [0.733412, 7.039216, 4.559619], [2.191572, 0.733896, 5.098607], [2.191572, 6.579051, 16.989356], [0.733412, 2.227644, 15.759791], [2.191572, 4.598527, 15.063931], [0.733412, 7.06246, 14.569688], [2.191572, 0.665099, 13.858661], [0.733412, 3.07793, 13.030464], [2.191572, 5.591557, 12.386317], [0.733412, 8.031318, 11.790418], [2.191572, 1.662591, 10.959975], [0.733412, 4.102352, 10.364076], [2.191572, 6.615979, 9.719929], [0.733412, 9.02881, 8.891731], [2.191572, 2.631449, 8.180705], [0.733412, 5.095382, 7.686462], [2.191572, 7.466265, 6.990602], [0.733412, 3.114858, 5.761037], [3.649732, 8.960013, 17.651786], [5.107893, 2.654693, 18.190773], [3.649732, 5.008933, 18.8799], [5.107893, 7.443583, 19.701152], [3.649732, 1.157521, 20.371398], [5.107893, 3.588873, 20.951993], [3.649732, 5.997183, 21.730097], [5.107893, 8.419217, 22.417087], [3.649732, 1.274692, 0.333305], [5.107893, 3.696726, 1.020296], [3.649732, 6.105035, 1.798399], [5.107893, 8.536388, 2.378995], [3.649732, 2.250326, 3.049241], [5.107893, 4.684976, 3.870492], [3.649732, 7.039216, 4.559619], [5.107893, 0.733896, 5.098607], [5.107893, 6.579051, 16.989356], [3.649732, 2.227644, 15.759791], [5.107893, 4.598527, 15.063931], [3.649732, 7.06246, 14.569688], [5.107893, 0.665099, 13.858661], [3.649732, 3.07793, 13.030464], [5.107893, 5.591557, 12.386317], [3.649732, 8.031318, 11.790418], [5.107893, 1.662591, 10.959975], [3.649732, 4.102352, 10.364076], [5.107893, 6.615979, 9.719929], [3.649732, 9.02881, 8.891731], [5.107893, 2.631449, 8.180705], [3.649732, 5.095382, 7.686462], [5.107893, 7.466265, 6.990602], [3.649732, 3.114858, 5.761037], [6.566053, 8.960013, 17.651786], [8.024213, 2.654693, 18.190773], [6.566053, 5.008933, 18.8799], [8.024213, 7.443583, 19.701152], [6.566053, 1.157521, 20.371398], [8.024213, 3.588873, 20.951993], [6.566053, 5.997183, 21.730097], [8.024213, 8.419217, 22.417087], [6.566053, 1.274692, 0.333305], [8.024213, 3.696726, 1.020296], [6.566053, 6.105035, 1.798399], [8.024213, 8.536388, 2.378995], [6.566053, 2.250326, 3.049241], [8.024213, 4.684976, 3.870492], [6.566053, 7.039216, 4.559619], [8.024213, 0.733896, 5.098607], [8.024213, 6.579051, 16.989356], [6.566053, 2.227644, 15.759791], [8.024213, 4.598527, 15.063931], [6.566053, 7.06246, 14.569688], [8.024213, 0.665099, 13.858661], [6.566053, 3.07793, 13.030464], [8.024213, 5.591557, 12.386317], [6.566053, 8.031318, 11.790418], [8.024213, 1.662591, 10.959975], [6.566053, 4.102352, 10.364076], [8.024213, 6.615979, 9.719929], [6.566053, 9.02881, 8.891731], [8.024213, 2.631449, 8.180705], [6.566053, 5.095382, 7.686462], [8.024213, 7.466265, 6.990602], [6.566053, 3.114858, 5.761037]]}, "relaxed_by_dft_angstrom": {"symbols": ["Au", "Au", "Au", "Au", "Au", "Au", "Au", "Au", "Au", "Au", "Au", "Au", "Au", "Au", "Au", "Au", "Au", "Au", "Au", "Au", "Au", "Au", "Au", "Au", "Au", "Au", "Au", "Au", "Au", "Au", "Au", "Au", "Au", "Au", "Au", "Au", "Au", "Au", "Au", "Au", "Au", "Au", "Au", "Au", "Au", "Au", "Au", "Au", "Au", "Au", "Au", "Au", "Au", "Au", "Au", "Au", "Au", "Au", "Au", "Au", "Au", "Au", "Au", "Au", "Au", "Au", "Au", "Au", "Au", "Au", "Au", "Au", "Au", "Au", "Au", "Au", "Au", "Au", "Au", "Au", "Au", "Au", "Au", "Au", "Au", "Au", "Au", "Au", "Au", "Au", "Au", "Au", "Au", "Au", "Au", "Au"], "cell": [[8.748961, 0.0, 0.0], [0.0, 8.748961, 0.0], [0.0, 0.874896, 22.723757]], "positions": [[0.733412, 8.955521, 17.629233], [2.191572, 2.656861, 18.177018], [0.733412, 5.007063, 18.882518], [2.191572, 7.455437, 19.694462], [0.733412, 1.166417, 20.348328], [2.191572, 3.591299, 20.96301], [0.733412, 6.002419, 21.722182], [2.191572, 8.431066, 22.413244], [0.733412, 1.262843, 0.337149], [2.191572, 3.69149, 1.02821], [0.733412, 6.10261, 1.787383], [2.191572, 8.527492, 2.402065], [0.733412, 2.238472, 3.055931], [2.191572, 4.686846, 3.867875], [0.733412, 7.037048, 4.573375], [2.191572, 0.738388, 5.12116], [2.191572, 6.568374, 16.993431], [0.733412, 2.22723, 15.748321], [2.191572, 4.59751, 15.075037], [0.733412, 7.068918, 14.577137], [2.191572, 0.666951, 13.856788], [0.733412, 3.088457, 13.025806], [2.191572, 5.590352, 12.39871], [0.733412, 8.030089, 11.785881], [2.191572, 1.66382, 10.964511], [0.733412, 4.103557, 10.351683], [2.191572, 6.605452, 9.724587], [0.733412, 9.026958, 8.893605], [2.191572, 2.624991, 8.173255], [0.733412, 5.096399, 7.675355], [2.191572, 7.466679, 7.002071], [0.733412, 3.125535, 5.756962], [3.649732, 8.955521, 17.629233], [5.107893, 2.656861, 18.177018], [3.649732, 5.007063, 18.882518], [5.107893, 7.455437, 19.694462], [3.649732, 1.166417, 20.348328], [5.107893, 3.591299, 20.96301], [3.649732, 6.002419, 21.722182], [5.107893, 8.431066, 22.413244], [3.649732, 1.262843, 0.337149], [5.107893, 3.69149, 1.02821], [3.649732, 6.10261, 1.787383], [5.107893, 8.527492, 2.402065], [3.649732, 2.238472, 3.055931], [5.107893, 4.686846, 3.867875], [3.649732, 7.037048, 4.573375], [5.107893, 0.738388, 5.12116], [5.107893, 6.568374, 16.993431], [3.649732, 2.22723, 15.748321], [5.107893, 4.59751, 15.075037], [3.649732, 7.068918, 14.577137], [5.107893, 0.666951, 13.856788], [3.649732, 3.088457, 13.025806], [5.107893, 5.590352, 12.39871], [3.649732, 8.030089, 11.785881], [5.107893, 1.66382, 10.964511], [3.649732, 4.103557, 10.351683], [5.107893, 6.605452, 9.724587], [3.649732, 9.026958, 8.893605], [5.107893, 2.624991, 8.173255], [3.649732, 5.096399, 7.675355], [5.107893, 7.466679, 7.002071], [3.649732, 3.125535, 5.756962], [6.566053, 8.955521, 17.629233], [8.024213, 2.656861, 18.177018], [6.566053, 5.007063, 18.882518], [8.024213, 7.455437, 19.694462], [6.566053, 1.166417, 20.348328], [8.024213, 3.591299, 20.96301], [6.566053, 6.002419, 21.722182], [8.024213, 8.431066, 22.413244], [6.566053, 1.262843, 0.337149], [8.024213, 3.69149, 1.02821], [6.566053, 6.10261, 1.787383], [8.024213, 8.527492, 2.402065], [6.566053, 2.238472, 3.055931], [8.024213, 4.686846, 3.867875], [6.566053, 7.037048, 4.573375], [8.024213, 0.738388, 5.12116], [8.024213, 6.568374, 16.993431], [6.566053, 2.22723, 15.748321], [8.024213, 4.59751, 15.075037], [6.566053, 7.068918, 14.577137], [8.024213, 0.666951, 13.856788], [6.566053, 3.088457, 13.025806], [8.024213, 5.590352, 12.39871], [6.566053, 8.030089, 11.785881], [8.024213, 1.66382, 10.964511], [6.566053, 4.103557, 10.351683], [8.024213, 6.605452, 9.724587], [6.566053, 9.026958, 8.893605], [8.024213, 2.624991, 8.173255], [6.566053, 5.096399, 7.675355], [8.024213, 7.466679, 7.002071], [6.566053, 3.125535, 5.756962]]}}, {"cell": "Σ9(221) tilt boundary with one Ru", "site": "in place of one Au, 0.0 Å from site 9, with like sites only 2.92 Å apart, 12 neighbours at 2.82–2.91 Å and the next at 4.08, +1.8 µB", "energy_from_the_grain_eV": 0.026, "dft_version": "0.2.0", "k_mesh": [4, 4, 2], "energy_eV": -1256419.4389324095, "stress_GPa": [[1.9298, -0.0, -0.0], [-0.0, 1.0698, -0.0396], [-0.0, -0.0396, 0.3495]], "total_site_moment_bohr_magnetons": 1.94, "start_made_by": "relaxation in the learned potential PET-OMat", "start_angstrom": {"symbols": ["Au", "Au", "Au", "Au", "Au", "Au", "Au", "Au", "Au", "Au", "Au", "Au", "Au", "Au", "Au", "Au", "Au", "Au", "Au", "Au", "Au", "Au", "Au", "Au", "Au", "Au", "Au", "Au", "Au", "Au", "Au", "Au", "Au", "Au", "Au", "Au", "Au", "Au", "Au", "Au", "Au", "Au", "Au", "Au", "Au", "Au", "Au", "Au", "Au", "Au", "Au", "Au", "Au", "Au", "Au", "Au", "Au", "Au", "Au", "Au", "Au", "Au", "Au", "Au", "Au", "Au", "Au", "Ru", "Au", "Au", "Au", "Au", "Au", "Au", "Au", "Au", "Au", "Au", "Au", "Au", "Au", "Au", "Au", "Au", "Au", "Au", "Au", "Au", "Au", "Au", "Au", "Au", "Au", "Au", "Au", "Au"], "cell": [[8.748961, 0.0, 0.0], [0.0, 8.748961, 0.0], [0.0, 0.874896, 22.723757]], "positions": [[0.703013, 8.961239, 17.692795], [2.178192, 2.697075, 18.181446], [0.71713, 5.078012, 18.92805], [2.167313, 7.473882, 19.695492], [0.712712, 1.127713, 20.360383], [2.179132, 3.576073, 20.953476], [0.71509, 6.030055, 21.689562], [2.20807, 8.435995, 22.435805], [0.736838, 1.260613, 0.341264], [2.185315, 3.704162, 1.000171], [0.736614, 6.104317, 1.777567], [2.190608, 8.540699, 2.415586], [0.735456, 2.249386, 3.051974], [2.194697, 4.69634, 3.860824], [0.733401, 7.044352, 4.570106], [2.190892, 0.749981, 5.130972], [2.204377, 6.583267, 16.983311], [0.739417, 2.203283, 15.764881], [2.19105, 4.587837, 15.084859], [0.727201, 7.054037, 14.584931], [2.188963, 0.65796, 13.868055], [0.731939, 3.081839, 13.040695], [2.192722, 5.582353, 12.403844], [0.733485, 8.025628, 11.790835], [2.19145, 1.660112, 10.968799], [0.733968, 4.099758, 10.361308], [2.19314, 6.605326, 9.730813], [0.733831, 9.025884, 8.893802], [2.191596, 2.621611, 8.16953], [0.734125, 5.096939, 7.685949], [2.193362, 7.463271, 7.001423], [0.732978, 3.141825, 5.752255], [3.650677, 8.973955, 17.653209], [5.123161, 2.697075, 18.181446], [3.650677, 5.033339, 18.897824], [5.13404, 7.473882, 19.695492], [3.650677, 1.164547, 20.355803], [5.122221, 3.576073, 20.953476], [3.650677, 6.003755, 21.700765], [5.093283, 8.435995, 22.435805], [3.650677, 1.275794, 0.337499], [5.116038, 3.704162, 1.000171], [3.650677, 6.103131, 1.783963], [5.110745, 8.540699, 2.415586], [3.650677, 2.254492, 3.048179], [5.106656, 4.69634, 3.860824], [3.650677, 7.051263, 4.568628], [5.110461, 0.749981, 5.130972], [5.096976, 6.583267, 16.983311], [3.650677, 2.218377, 15.76502], [5.110303, 4.587837, 15.084859], [3.650677, 7.057661, 14.570852], [5.11239, 0.65796, 13.868055], [3.650677, 3.078024, 13.037109], [5.108631, 5.582353, 12.403844], [3.650677, 8.029269, 11.794054], [5.109903, 1.660112, 10.968799], [3.650677, 4.094755, 10.358037], [5.108213, 6.605326, 9.730813], [3.650677, 9.025735, 8.895146], [5.109757, 2.621611, 8.16953], [3.650677, 5.095524, 7.686312], [5.107991, 7.463271, 7.001423], [3.650677, 3.136914, 5.753988], [6.59834, 8.961239, 17.692795], [8.025157, 2.733874, 18.164653], [6.584223, 5.078012, 18.92805], [8.025157, 7.466783, 19.712145], [6.588641, 1.127713, 20.360383], [8.025157, 3.566117, 20.969659], [6.586263, 6.030055, 21.689562], [8.025157, 8.420388, 22.406599], [6.564515, 1.260613, 0.341264], [8.025157, 3.695705, 1.012848], [6.564739, 6.104317, 1.777567], [8.025157, 8.528442, 2.40173], [6.565897, 2.249386, 3.051974], [8.025157, 4.694113, 3.854571], [6.567952, 7.044352, 4.570106], [8.025157, 0.74815, 5.124538], [8.025157, 6.597675, 17.027671], [6.561936, 2.203283, 15.764881], [8.025157, 4.594523, 15.112572], [6.574153, 7.054037, 14.584931], [8.025157, 0.66032, 13.865027], [6.569414, 3.081839, 13.040695], [8.025157, 5.580705, 12.413974], [6.567868, 8.025628, 11.790835], [8.025157, 1.661785, 10.968804], [6.567385, 4.099758, 10.361308], [8.025157, 6.60466, 9.732237], [6.567522, 9.025884, 8.893802], [8.025157, 2.624526, 8.171908], [6.567228, 5.096939, 7.685949], [8.025157, 7.465734, 7.000771], [6.568375, 3.141825, 5.752255]]}, "relaxed_by_dft_angstrom": {"symbols": ["Au", "Au", "Au", "Au", "Au", "Au", "Au", "Au", "Au", "Au", "Au", "Au", "Au", "Au", "Au", "Au", "Au", "Au", "Au", "Au", "Au", "Au", "Au", "Au", "Au", "Au", "Au", "Au", "Au", "Au", "Au", "Au", "Au", "Au", "Au", "Au", "Au", "Au", "Au", "Au", "Au", "Au", "Au", "Au", "Au", "Au", "Au", "Au", "Au", "Au", "Au", "Au", "Au", "Au", "Au", "Au", "Au", "Au", "Au", "Au", "Au", "Au", "Au", "Au", "Au", "Au", "Au", "Ru", "Au", "Au", "Au", "Au", "Au", "Au", "Au", "Au", "Au", "Au", "Au", "Au", "Au", "Au", "Au", "Au", "Au", "Au", "Au", "Au", "Au", "Au", "Au", "Au", "Au", "Au", "Au", "Au"], "cell": [[8.748961, 0.0, 0.0], [0.0, 8.748961, 0.0], [0.0, 0.874896, 22.723757]], "positions": [[0.711291, 8.966441, 17.683239], [2.181496, 2.6842, 18.191189], [0.723078, 5.066068, 18.913649], [2.17096, 7.468573, 19.700323], [0.716559, 1.139862, 20.362554], [2.185565, 3.590578, 20.958179], [0.717747, 6.02644, 21.699793], [2.20111, 8.434709, 22.430756], [0.735442, 1.269894, 0.338203], [2.187486, 3.706462, 1.011237], [0.735052, 6.109721, 1.785807], [2.19326, 8.536998, 2.404879], [0.734733, 2.250059, 3.049683], [2.192266, 4.691235, 3.864744], [0.73353, 7.043743, 4.570568], [2.192552, 0.743022, 5.122257], [2.200135, 6.590162, 16.988288], [0.740022, 2.215791, 15.76304], [2.193605, 4.592299, 15.088151], [0.731046, 7.05748, 14.579718], [2.191143, 0.659639, 13.867583], [0.73299, 3.082085, 13.038043], [2.192059, 5.581294, 12.402242], [0.733353, 8.026394, 11.791959], [2.193144, 1.658151, 10.970375], [0.73441, 4.097162, 10.359176], [2.192435, 6.603589, 9.7287], [0.734799, 9.023205, 8.896958], [2.191558, 2.619739, 8.173876], [0.73346, 5.093937, 7.682322], [2.192531, 7.462163, 7.000707], [0.733897, 3.131259, 5.753593], [3.650677, 8.975412, 17.660548], [5.119857, 2.6842, 18.191189], [3.650677, 5.026617, 18.889333], [5.130393, 7.468573, 19.700323], [3.650677, 1.167996, 20.36689], [5.115788, 3.590578, 20.958179], [3.650677, 6.009946, 21.712791], [5.100244, 8.434709, 22.430756], [3.650677, 1.280933, 0.34093], [5.113868, 3.706462, 1.011237], [3.650677, 6.103142, 1.792185], [5.108093, 8.536998, 2.404879], [3.650677, 2.251667, 3.053755], [5.109087, 4.691235, 3.864744], [3.650677, 7.041178, 4.572549], [5.108801, 0.743022, 5.122257], [5.101218, 6.590162, 16.988288], [3.650677, 2.220555, 15.767126], [5.107749, 4.592299, 15.088151], [3.650677, 7.057529, 14.573761], [5.11021, 0.659639, 13.867583], [3.650677, 3.078797, 13.038727], [5.109294, 5.581294, 12.402242], [3.650677, 8.024887, 11.794579], [5.108209, 1.658151, 10.970375], [3.650677, 4.095918, 10.359438], [5.108918, 6.603589, 9.7287], [3.650677, 9.021778, 8.896724], [5.109795, 2.619739, 8.173876], [3.650677, 5.091443, 7.684503], [5.108822, 7.462163, 7.000707], [3.650677, 3.127304, 5.756107], [6.590062, 8.966441, 17.683239], [8.025157, 2.727409, 18.166887], [6.578276, 5.066068, 18.913649], [8.025157, 7.463909, 19.691995], [6.584794, 1.139862, 20.362554], [8.025157, 3.57589, 20.963199], [6.583606, 6.02644, 21.699793], [8.025157, 8.424716, 22.403619], [6.565912, 1.269894, 0.338203], [8.025157, 3.705448, 1.016055], [6.566301, 6.109721, 1.785807], [8.025157, 8.535465, 2.39746], [6.56662, 2.250059, 3.049683], [8.025157, 4.694349, 3.863163], [6.567824, 7.043743, 4.570568], [8.025157, 0.744612, 5.121003], [8.025157, 6.597888, 17.012391], [6.561331, 2.215791, 15.76304], [8.025157, 4.596094, 15.10086], [6.570307, 7.05748, 14.579718], [8.025157, 0.663933, 13.867451], [6.568363, 3.082085, 13.038043], [8.025157, 5.581374, 12.407899], [6.568, 8.026394, 11.791959], [8.025157, 1.659718, 10.968203], [6.566943, 4.097162, 10.359176], [8.025157, 6.602287, 9.730541], [6.566554, 9.023205, 8.896958], [8.025157, 2.621497, 8.172253], [6.567893, 5.093937, 7.682322], [8.025157, 7.467287, 7.001117], [6.567456, 3.131259, 5.753593]]}}, {"cell": "Σ9(221) tilt boundary with one Ru", "site": "in place of one Au, 0.0 Å from site 8, with like sites only 2.91 Å apart, 12 neighbours at 2.86–3.00 Å and the next at 4.04, +1.9 µB", "energy_from_the_grain_eV": 0.054, "dft_version": "0.2.0", "k_mesh": [4, 4, 2], "energy_eV": -1256419.4110404064, "stress_GPa": [[1.9058, -0.0, -0.0], [-0.0, 1.0431, -0.0112], [-0.0, -0.0112, 0.3903]], "total_site_moment_bohr_magnetons": 2.0, "start_made_by": "relaxation in the learned potential PET-OMat", "start_angstrom": {"symbols": ["Au", "Au", "Au", "Au", "Au", "Au", "Au", "Au", "Au", "Au", "Au", "Au", "Au", "Au", "Au", "Au", "Au", "Au", "Au", "Au", "Au", "Au", "Au", "Au", "Au", "Au", "Au", "Au", "Au", "Au", "Au", "Au", "Au", "Au", "Au", "Au", "Au", "Au", "Au", "Au", "Au", "Au", "Au", "Au", "Au", "Au", "Au", "Au", "Au", "Au", "Au", "Au", "Au", "Au", "Au", "Au", "Au", "Au", "Au", "Au", "Au", "Au", "Au", "Au", "Au", "Au", "Au", "Au", "Au", "Au", "Au", "Au", "Au", "Au", "Au", "Au", "Au", "Au", "Au", "Au", "Au", "Au", "Au", "Au", "Au", "Au", "Au", "Ru", "Au", "Au", "Au", "Au", "Au", "Au", "Au", "Au"], "cell": [[8.748961, 0.0, 0.0], [0.0, 8.748961, 0.0], [0.0, 0.874896, 22.723757]], "positions": [[0.734962, 8.968061, 17.637096], [2.192516, 2.678615, 18.157436], [0.731372, 5.022553, 18.871156], [2.192516, 7.459943, 19.696193], [0.735157, 1.174409, 20.351833], [2.192516, 3.598655, 20.958401], [0.734932, 6.004505, 21.725691], [2.192516, 8.432723, 22.41794], [0.733286, 1.266333, 0.340945], [2.192516, 3.6911, 1.035532], [0.734126, 6.102029, 1.795507], [2.192516, 8.533184, 2.40655], [0.733312, 2.242326, 3.068433], [2.192516, 4.690334, 3.882067], [0.73309, 7.041869, 4.577914], [2.192516, 0.74144, 5.129465], [2.192516, 6.584387, 16.989923], [0.72512, 2.203786, 15.726136], [2.192516, 4.593667, 15.091107], [0.745146, 7.08034, 14.58498], [2.192516, 0.674715, 13.82666], [0.727886, 3.114685, 13.032922], [2.192516, 5.598985, 12.407838], [0.708533, 8.018954, 11.781543], [2.192516, 1.65354, 10.979545], [0.72016, 4.085095, 10.372677], [2.192516, 6.600821, 9.736208], [0.747301, 9.032481, 8.886149], [2.192516, 2.6375, 8.194362], [0.725664, 5.101378, 7.710961], [2.192516, 7.456636, 7.00415], [0.736411, 3.134044, 5.777502], [3.65007, 8.968061, 17.637096], [5.104935, 2.672318, 18.166345], [3.653661, 5.022553, 18.871156], [5.109275, 7.462208, 19.696571], [3.649876, 1.174409, 20.351833], [5.107901, 3.599177, 20.956654], [3.6501, 6.004505, 21.725691], [5.108313, 8.432487, 22.423307], [3.651747, 1.266333, 0.340945], [5.109277, 3.691826, 1.031897], [3.650907, 6.102029, 1.795507], [5.108936, 8.53133, 2.414737], [3.651721, 2.242326, 3.068433], [5.109553, 4.68542, 3.880949], [3.651943, 7.041869, 4.577914], [5.107215, 0.742744, 5.140311], [5.12726, 6.600188, 16.975059], [3.659913, 2.203786, 15.726136], [5.104346, 4.610037, 15.090761], [3.639886, 7.08034, 14.58498], [5.131643, 0.669484, 13.800989], [3.657147, 3.114685, 13.032922], [5.129091, 5.625461, 12.395097], [3.676499, 8.018954, 11.781543], [5.12136, 1.61968, 11.007898], [3.664872, 4.085095, 10.372677], [5.12491, 6.618955, 9.749391], [3.637732, 9.032481, 8.886149], [5.113057, 2.613892, 8.195584], [3.659369, 5.101378, 7.710961], [5.111848, 7.467418, 7.015414], [3.648621, 3.134044, 5.777502], [6.566997, 8.981412, 17.642126], [8.029058, 2.672318, 18.166345], [6.566997, 5.019125, 18.873786], [8.024719, 7.462208, 19.696571], [6.566997, 1.173806, 20.359437], [8.026092, 3.599177, 20.956654], [6.566997, 6.006295, 21.724671], [8.025681, 8.432487, 22.423307], [6.566997, 1.267023, 0.343955], [8.024717, 3.691826, 1.031897], [6.566997, 6.102057, 1.797838], [8.025057, 8.53133, 2.414737], [6.566997, 2.240365, 3.068169], [8.024441, 4.68542, 3.880949], [6.566997, 7.039781, 4.583147], [8.026779, 0.742744, 5.140311], [8.006733, 6.600188, 16.975059], [6.566997, 2.228814, 15.736663], [8.029648, 4.610037, 15.090761], [6.566997, 7.081078, 14.492225], [8.002351, 0.669484, 13.800989], [6.566997, 3.138657, 13.040439], [8.004903, 5.625461, 12.395097], [6.566997, 8.023783, 11.768914], [8.012634, 1.61968, 11.007898], [6.566997, 4.06129, 10.352304], [8.009083, 6.618955, 9.749391], [6.566997, 9.002366, 8.95597], [8.020936, 2.613892, 8.195584], [6.566997, 5.096977, 7.693275], [8.022145, 7.467418, 7.015414], [6.566997, 3.121668, 5.776514]]}, "relaxed_by_dft_angstrom": {"symbols": ["Au", "Au", "Au", "Au", "Au", "Au", "Au", "Au", "Au", "Au", "Au", "Au", "Au", "Au", "Au", "Au", "Au", "Au", "Au", "Au", "Au", "Au", "Au", "Au", "Au", "Au", "Au", "Au", "Au", "Au", "Au", "Au", "Au", "Au", "Au", "Au", "Au", "Au", "Au", "Au", "Au", "Au", "Au", "Au", "Au", "Au", "Au", "Au", "Au", "Au", "Au", "Au", "Au", "Au", "Au", "Au", "Au", "Au", "Au", "Au", "Au", "Au", "Au", "Au", "Au", "Au", "Au", "Au", "Au", "Au", "Au", "Au", "Au", "Au", "Au", "Au", "Au", "Au", "Au", "Au", "Au", "Au", "Au", "Au", "Au", "Au", "Au", "Ru", "Au", "Au", "Au", "Au", "Au", "Au", "Au", "Au"], "cell": [[8.748961, 0.0, 0.0], [0.0, 8.748961, 0.0], [0.0, 0.874896, 22.723757]], "positions": [[0.734281, 8.968146, 17.634384], [2.192516, 2.675433, 18.173365], [0.731522, 5.022997, 18.879214], [2.192516, 7.463831, 19.698621], [0.735882, 1.173043, 20.354727], [2.192516, 3.600584, 20.963719], [0.734727, 6.007524, 21.727323], [2.192516, 8.433491, 22.421571], [0.733554, 1.272811, 0.339412], [2.192516, 3.697724, 1.035012], [0.733238, 6.105004, 1.797012], [2.192516, 8.533291, 2.40196], [0.733531, 2.242125, 3.063347], [2.192516, 4.686812, 3.879204], [0.732734, 7.035538, 4.577816], [2.192516, 0.733657, 5.121413], [2.192516, 6.576914, 16.996518], [0.728142, 2.22352, 15.739755], [2.192516, 4.599475, 15.080992], [0.742891, 7.079836, 14.587952], [2.192516, 0.673475, 13.846338], [0.728721, 3.102768, 13.029921], [2.192516, 5.595858, 12.404005], [0.716319, 8.024681, 11.790231], [2.192516, 1.658411, 10.974101], [0.725113, 4.094496, 10.367886], [2.192516, 6.606785, 9.733841], [0.743491, 9.029918, 8.890841], [2.192516, 2.632741, 8.185725], [0.728157, 5.094846, 7.702258], [2.192516, 7.458852, 7.00401], [0.736053, 3.124485, 5.770229], [3.650752, 8.968146, 17.634384], [5.106423, 2.672123, 18.172572], [3.65351, 5.022997, 18.879214], [5.108791, 7.462761, 19.699424], [3.649151, 1.173043, 20.354727], [5.1077, 3.598539, 20.95739], [3.650306, 6.007524, 21.727323], [5.108176, 8.433811, 22.421366], [3.651479, 1.272811, 0.339412], [5.108695, 3.696721, 1.029806], [3.651794, 6.105004, 1.797012], [5.109148, 8.534457, 2.407177], [3.651501, 2.242125, 3.063347], [5.11049, 4.683746, 3.876708], [3.652299, 7.035538, 4.577816], [5.108181, 0.737852, 5.134329], [5.123123, 6.594845, 16.983202], [3.656891, 2.22352, 15.739755], [5.107113, 4.610138, 15.081107], [3.642142, 7.079836, 14.587952], [5.124964, 0.664221, 13.822939], [3.656312, 3.102768, 13.029921], [5.125993, 5.620959, 12.392998], [3.668714, 8.024681, 11.790231], [5.116726, 1.629091, 10.992892], [3.65992, 4.094496, 10.367886], [5.120166, 6.622003, 9.744979], [3.641542, 9.029918, 8.890841], [5.113777, 2.612051, 8.18748], [3.656876, 5.094846, 7.702258], [5.110312, 7.462307, 7.011558], [3.648979, 3.124485, 5.770229], [6.566997, 8.978145, 17.645213], [8.027571, 2.672123, 18.172572], [6.566997, 5.020345, 18.88196], [8.025203, 7.462761, 19.699424], [6.566997, 1.174037, 20.361594], [8.026294, 3.598539, 20.95739], [6.566997, 6.006763, 21.726746], [8.025818, 8.433811, 22.421366], [6.566997, 1.273391, 0.341263], [8.025298, 3.696721, 1.029806], [6.566997, 6.106305, 1.796888], [8.024845, 8.534457, 2.407177], [6.566997, 2.24231, 3.063691], [8.023504, 4.683746, 3.876708], [6.566997, 7.039033, 4.579341], [8.025812, 0.737852, 5.134329], [8.01087, 6.594845, 16.983202], [6.566997, 2.228403, 15.742296], [8.026881, 4.610138, 15.081107], [6.566997, 7.070078, 14.514411], [8.00903, 0.664221, 13.822939], [6.566997, 3.117104, 13.034281], [8.008001, 5.620959, 12.392998], [6.566997, 8.029937, 11.778677], [8.017268, 1.629091, 10.992892], [6.566997, 4.074495, 10.354811], [8.013827, 6.622003, 9.744979], [6.566997, 9.004504, 8.943869], [8.020217, 2.612051, 8.18748], [6.566997, 5.094223, 7.694227], [8.023682, 7.462307, 7.011558], [6.566997, 3.120551, 5.7715]]}}, {"cell": "Σ9(221) tilt boundary with one Ru", "site": "in place of one Au, 0.0 Å from site 10, with like sites only 2.92 Å apart, 12 neighbours at 2.83–2.94 Å and the next at 4.10, +1.9 µB", "energy_from_the_grain_eV": 0.098, "dft_version": "0.2.0", "k_mesh": [4, 4, 2], "energy_eV": -1256419.3673587653, "stress_GPa": [[1.9113, -0.0, -0.0], [-0.0, 1.0299, -0.0469], [-0.0, -0.0469, 0.3496]], "total_site_moment_bohr_magnetons": 2.09, "start_made_by": "relaxation in the learned potential PET-OMat", "start_angstrom": {"symbols": ["Au", "Au", "Au", "Au", "Au", "Au", "Au", "Au", "Au", "Au", "Au", "Au", "Au", "Au", "Au", "Au", "Au", "Au", "Au", "Au", "Au", "Au", "Au", "Au", "Au", "Au", "Au", "Au", "Au", "Au", "Au", "Au", "Au", "Au", "Au", "Au", "Au", "Au", "Au", "Au", "Au", "Au", "Au", "Au", "Au", "Au", "Au", "Au", "Au", "Au", "Au", "Au", "Au", "Au", "Au", "Au", "Au", "Au", "Au", "Au", "Au", "Au", "Au", "Au", "Au", "Au", "Au", "Au", "Au", "Au", "Au", "Au", "Au", "Au", "Au", "Au", "Au", "Au", "Au", "Au", "Au", "Au", "Au", "Au", "Au", "Au", "Ru", "Au", "Au", "Au", "Au", "Au", "Au", "Au", "Au", "Au"], "cell": [[8.748961, 0.0, 0.0], [0.0, 8.748961, 0.0], [0.0, 0.874896, 22.723757]], "positions": [[0.731608, 8.976925, 17.650829], [2.192624, 2.687163, 18.15849], [0.734871, 5.036362, 18.858905], [2.192753, 7.46908, 19.701434], [0.732919, 1.189909, 20.353498], [2.191044, 3.615426, 20.947024], [0.73354, 6.015513, 21.724651], [2.192568, 8.442475, 22.419875], [0.733474, 1.279489, 0.336611], [2.191679, 3.701178, 1.030154], [0.735066, 6.105819, 1.799071], [2.193588, 8.535854, 2.400503], [0.733894, 2.246169, 3.064005], [2.193131, 4.682887, 3.890603], [0.732052, 7.03474, 4.58354], [2.19209, 0.736069, 5.116273], [2.186087, 6.61731, 16.973647], [0.736292, 2.203673, 15.733547], [2.217768, 4.58242, 15.121908], [0.720953, 7.00426, 14.515609], [2.174649, 0.666427, 13.82406], [0.714753, 3.131674, 13.034705], [2.168832, 5.574351, 12.410979], [0.713866, 7.973935, 11.785366], [2.180627, 1.647897, 10.996068], [0.707046, 4.121571, 10.385444], [2.207475, 6.606222, 9.719678], [0.735613, 9.017847, 8.908724], [2.183667, 2.649304, 8.228406], [0.735097, 5.099559, 7.67944], [2.191632, 7.477715, 7.008359], [0.736813, 3.112536, 5.780334], [3.650676, 8.97817, 17.654348], [5.108729, 2.687163, 18.15849], [3.650676, 5.037258, 18.862695], [5.1086, 7.46908, 19.701434], [3.650676, 1.18938, 20.354729], [5.110309, 3.615426, 20.947024], [3.650676, 6.014872, 21.726528], [5.108785, 8.442475, 22.419875], [3.650676, 1.28314, 0.332648], [5.109674, 3.701178, 1.030154], [3.650676, 6.104014, 1.801157], [5.107765, 8.535854, 2.400503], [3.650676, 2.248852, 3.062126], [5.108222, 4.682887, 3.890603], [3.650676, 7.035149, 4.58172], [5.109263, 0.736069, 5.116273], [5.115266, 6.61731, 16.973647], [3.650676, 2.189726, 15.729992], [5.083584, 4.58242, 15.121908], [3.650676, 7.080567, 14.572392], [5.126704, 0.666427, 13.82406], [3.650676, 3.096315, 13.033948], [5.132521, 5.574351, 12.410979], [3.650676, 8.004917, 11.792248], [5.120726, 1.647897, 10.996068], [3.650676, 4.103048, 10.372725], [5.093878, 6.606222, 9.719678], [3.650676, 9.044372, 8.90482], [5.117686, 2.649304, 8.228406], [3.650676, 5.099756, 7.679858], [5.109721, 7.477715, 7.008359], [3.650676, 3.104906, 5.788899], [6.569744, 8.976925, 17.650829], [8.025157, 2.694402, 18.1505], [6.566482, 5.036362, 18.858905], [8.025157, 7.468277, 19.697022], [6.568434, 1.189909, 20.353498], [8.025157, 3.615662, 20.947189], [6.567813, 6.015513, 21.724651], [8.025157, 8.442405, 22.419459], [6.567879, 1.279489, 0.336611], [8.025157, 3.700525, 1.031684], [6.566287, 6.105819, 1.799071], [8.025157, 8.534945, 2.405752], [6.567459, 2.246169, 3.064005], [8.025157, 4.683386, 3.885608], [6.569301, 7.03474, 4.58354], [8.025157, 0.733859, 5.129447], [8.025157, 6.607238, 16.968161], [6.565061, 2.203673, 15.733547], [8.025157, 4.586945, 15.083708], [6.5804, 7.00426, 14.515609], [8.025157, 0.667134, 13.845664], [6.5866, 3.131674, 13.034705], [8.025157, 5.56842, 12.419503], [6.587487, 7.973935, 11.785366], [8.025157, 1.63242, 10.979871], [6.594307, 4.121571, 10.385444], [8.025157, 6.562592, 9.765674], [6.56574, 9.017847, 8.908724], [8.025157, 2.619588, 8.196193], [6.566256, 5.099559, 7.67944], [8.025157, 7.465939, 7.027879], [6.564539, 3.112536, 5.780334]]}, "relaxed_by_dft_angstrom": {"symbols": ["Au", "Au", "Au", "Au", "Au", "Au", "Au", "Au", "Au", "Au", "Au", "Au", "Au", "Au", "Au", "Au", "Au", "Au", "Au", "Au", "Au", "Au", "Au", "Au", "Au", "Au", "Au", "Au", "Au", "Au", "Au", "Au", "Au", "Au", "Au", "Au", "Au", "Au", "Au", "Au", "Au", "Au", "Au", "Au", "Au", "Au", "Au", "Au", "Au", "Au", "Au", "Au", "Au", "Au", "Au", "Au", "Au", "Au", "Au", "Au", "Au", "Au", "Au", "Au", "Au", "Au", "Au", "Au", "Au", "Au", "Au", "Au", "Au", "Au", "Au", "Au", "Au", "Au", "Au", "Au", "Au", "Au", "Au", "Au", "Au", "Au", "Ru", "Au", "Au", "Au", "Au", "Au", "Au", "Au", "Au", "Au"], "cell": [[8.748961, 0.0, 0.0], [0.0, 8.748961, 0.0], [0.0, 0.874896, 22.723757]], "positions": [[0.73131, 8.977352, 17.648121], [2.192641, 2.686467, 18.169684], [0.73515, 5.034063, 18.873209], [2.190696, 7.472397, 19.701064], [0.732301, 1.186779, 20.358971], [2.191844, 3.613025, 20.955651], [0.733919, 6.014854, 21.727413], [2.192821, 8.443133, 22.418658], [0.73372, 1.281379, 0.340126], [2.192755, 3.703121, 1.029384], [0.735565, 6.10946, 1.796841], [2.193551, 8.536188, 2.399203], [0.735209, 2.246114, 3.063506], [2.192965, 4.682967, 3.879182], [0.732629, 7.035967, 4.577898], [2.192279, 0.73381, 5.120109], [2.188223, 6.606546, 16.980956], [0.737027, 2.215799, 15.742436], [2.210785, 4.588683, 15.105362], [0.722257, 7.026244, 14.533379], [2.183443, 0.661591, 13.840165], [0.720011, 3.114742, 13.037442], [2.172429, 5.577107, 12.406637], [0.719383, 7.988701, 11.791973], [2.18438, 1.653975, 10.982241], [0.712375, 4.116707, 10.386243], [2.200582, 6.604498, 9.72239], [0.732765, 9.018116, 8.904941], [2.188791, 2.634165, 8.204639], [0.734876, 5.092199, 7.688016], [2.193049, 7.467866, 7.005557], [0.735181, 3.118293, 5.771822], [3.650676, 8.976167, 17.651115], [5.108712, 2.686467, 18.169684], [3.650676, 5.037558, 18.874018], [5.110657, 7.472397, 19.701064], [3.650676, 1.187761, 20.353431], [5.109509, 3.613025, 20.955651], [3.650676, 6.017745, 21.724893], [5.108532, 8.443133, 22.418658], [3.650676, 1.280614, 0.332735], [5.108598, 3.703121, 1.029384], [3.650676, 6.107125, 1.795998], [5.107802, 8.536188, 2.399203], [3.650676, 2.243987, 3.056814], [5.108388, 4.682967, 3.879182], [3.650676, 7.032772, 4.576757], [5.109074, 0.73381, 5.120109], [5.11313, 6.606546, 16.980956], [3.650676, 2.205731, 15.742095], [5.090568, 4.588683, 15.105362], [3.650676, 7.068317, 14.569816], [5.11791, 0.661591, 13.840165], [3.650676, 3.08572, 13.031794], [5.128923, 5.577107, 12.406637], [3.650676, 8.014668, 11.78923], [5.116973, 1.653975, 10.982241], [3.650676, 4.100484, 10.36632], [5.100771, 6.604498, 9.72239], [3.650676, 9.034135, 8.901087], [5.112562, 2.634165, 8.204639], [3.650676, 5.093014, 7.680877], [5.108304, 7.467866, 7.005557], [3.650676, 3.109282, 5.772376], [6.570043, 8.977352, 17.648121], [8.025157, 2.687704, 18.165681], [6.566203, 5.034063, 18.873209], [8.025157, 7.467896, 19.698323], [6.569051, 1.186779, 20.358971], [8.025157, 3.611747, 20.956418], [6.567433, 6.014854, 21.727413], [8.025157, 8.438892, 22.41834], [6.567633, 1.281379, 0.340126], [8.025157, 3.702995, 1.033848], [6.565787, 6.10946, 1.796841], [8.025157, 8.536536, 2.398477], [6.566144, 2.246114, 3.063506], [8.025157, 4.685015, 3.877868], [6.568723, 7.035967, 4.577898], [8.025157, 0.732962, 5.122235], [8.025157, 6.598295, 16.978966], [6.564326, 2.215799, 15.742436], [8.025157, 4.595115, 15.078542], [6.579096, 7.026244, 14.533379], [8.025157, 0.66572, 13.857194], [6.581342, 3.114742, 13.037442], [8.025157, 5.576658, 12.421228], [6.581969, 7.988701, 11.791973], [8.025157, 1.644144, 10.97657], [6.588978, 4.116707, 10.386243], [8.025157, 6.577076, 9.756764], [6.568588, 9.018116, 8.904941], [8.025157, 2.619519, 8.186968], [6.566477, 5.092199, 7.688016], [8.025157, 7.461719, 7.014411], [6.566171, 3.118293, 5.771822]]}}, {"cell": "clean Σ11(113) tilt boundary", "k_mesh": [4, 4, 2], "energy_eV": -1263695.1050534805, "stress_GPa": [[1.6013, 0.0228, -0.0602], [0.0228, 1.009, -0.0839], [-0.0602, -0.0839, 0.1366]], "total_site_moment_bohr_magnetons": 0.0, "start_made_by": "relaxation in the learned potential PET-OMat", "start_angstrom": {"symbols": ["Au", "Au", "Au", "Au", "Au", "Au", "Au", "Au", "Au", "Au", "Au", "Au", "Au", "Au", "Au", "Au", "Au", "Au", "Au", "Au", "Au", "Au", "Au", "Au", "Au", "Au", "Au", "Au", "Au", "Au", "Au", "Au", "Au", "Au", "Au", "Au", "Au", "Au", "Au", "Au", "Au", "Au", "Au", "Au", "Au", "Au", "Au", "Au", "Au", "Au", "Au", "Au", "Au", "Au", "Au", "Au", "Au", "Au", "Au", "Au", "Au", "Au", "Au", "Au", "Au", "Au", "Au", "Au", "Au", "Au", "Au", "Au", "Au", "Au", "Au", "Au", "Au", "Au", "Au", "Au", "Au", "Au", "Au", "Au", "Au", "Au", "Au", "Au", "Au", "Au", "Au", "Au", "Au", "Au", "Au", "Au"], "cell": [[8.748961, 0.0, -0.0], [0.0, 9.672341, 0.0], [-1.45816, 0.322411, 20.203903]], "positions": [[1.474496, 0.889188, 15.903014], [1.472455, 3.501271, 17.052538], [0.012107, 1.27836, 18.371809], [0.009896, 3.880504, 19.562474], [2.925532, 1.340649, 0.649553], [2.923322, 3.942793, 1.840217], [1.462973, 1.719882, 3.159488], [1.460933, 4.331966, 4.309012], [0.013176, 3.117841, 14.535569], [1.46879, 0.89803, 13.159774], [1.469209, 3.515287, 12.022887], [0.009664, 1.307419, 10.686783], [2.925765, 3.913735, 9.525243], [1.46622, 1.705866, 8.18914], [1.466639, 4.323123, 7.052253], [2.922253, 2.103312, 5.676458], [2.932656, 5.725358, 15.903014], [2.930615, 8.337442, 17.052538], [1.470267, 6.114531, 18.371809], [1.468057, 8.716675, 19.562474], [4.383692, 6.17682, 0.649553], [4.381482, 8.778964, 1.840217], [2.921134, 6.556053, 3.159488], [2.919093, 9.168136, 4.309012], [1.471336, 7.954012, 14.535569], [2.92695, 5.734201, 13.159774], [2.927369, 8.351458, 12.022887], [1.467824, 6.143589, 10.686783], [4.383925, 8.749905, 9.525243], [2.92438, 6.542037, 8.18914], [2.924799, 9.159294, 7.052253], [4.380413, 6.939483, 5.676458], [4.390816, 0.889188, 15.903014], [4.388776, 3.501271, 17.052538], [2.928428, 1.27836, 18.371809], [2.926217, 3.880504, 19.562474], [5.841853, 1.340649, 0.649553], [5.839642, 3.942793, 1.840217], [4.379294, 1.719882, 3.159488], [4.377253, 4.331966, 4.309012], [2.929496, 3.117841, 14.535569], [4.38511, 0.89803, 13.159774], [4.385529, 3.515287, 12.022887], [2.925984, 1.307419, 10.686783], [5.842086, 3.913735, 9.525243], [4.382541, 1.705866, 8.18914], [4.382959, 4.323123, 7.052253], [5.838574, 2.103312, 5.676458], [5.848977, 5.725358, 15.903014], [5.846936, 8.337442, 17.052538], [4.386588, 6.114531, 18.371809], [4.384377, 8.716675, 19.562474], [7.300013, 6.17682, 0.649553], [7.297802, 8.778964, 1.840217], [5.837454, 6.556053, 3.159488], [5.835413, 9.168136, 4.309012], [4.387656, 7.954012, 14.535569], [5.84327, 5.734201, 13.159774], [5.843689, 8.351458, 12.022887], [4.384144, 6.143589, 10.686783], [7.300246, 8.749905, 9.525243], [5.840701, 6.542037, 8.18914], [5.84112, 9.159294, 7.052253], [7.296734, 6.939483, 5.676458], [7.307137, 0.889188, 15.903014], [7.305096, 3.501271, 17.052538], [5.844748, 1.27836, 18.371809], [5.842537, 3.880504, 19.562474], [0.009212, 1.340649, 0.649553], [0.007001, 3.942793, 1.840217], [7.295614, 1.719882, 3.159488], [7.293574, 4.331966, 4.309012], [5.845817, 3.117841, 14.535569], [7.301431, 0.89803, 13.159774], [7.30185, 3.515287, 12.022887], [5.842305, 1.307419, 10.686783], [0.009445, 3.913735, 9.525243], [7.298861, 1.705866, 8.18914], [7.29928, 4.323123, 7.052253], [0.005933, 2.103312, 5.676458], [0.016336, 5.725358, 15.903014], [0.014295, 8.337442, 17.052538], [7.302908, 6.114531, 18.371809], [7.300698, 8.716675, 19.562474], [1.467372, 6.17682, 0.649553], [1.465161, 8.778964, 1.840217], [0.004813, 6.556053, 3.159488], [0.002772, 9.168136, 4.309012], [7.303977, 7.954012, 14.535569], [0.010629, 5.734201, 13.159774], [0.011048, 8.351458, 12.022887], [7.300465, 6.143589, 10.686783], [1.467605, 8.749905, 9.525243], [0.00806, 6.542037, 8.18914], [0.008479, 9.159294, 7.052253], [1.464093, 6.939483, 5.676458]]}, "relaxed_by_dft_angstrom": {"symbols": ["Au", "Au", "Au", "Au", "Au", "Au", "Au", "Au", "Au", "Au", "Au", "Au", "Au", "Au", "Au", "Au", "Au", "Au", "Au", "Au", "Au", "Au", "Au", "Au", "Au", "Au", "Au", "Au", "Au", "Au", "Au", "Au", "Au", "Au", "Au", "Au", "Au", "Au", "Au", "Au", "Au", "Au", "Au", "Au", "Au", "Au", "Au", "Au", "Au", "Au", "Au", "Au", "Au", "Au", "Au", "Au", "Au", "Au", "Au", "Au", "Au", "Au", "Au", "Au", "Au", "Au", "Au", "Au", "Au", "Au", "Au", "Au", "Au", "Au", "Au", "Au", "Au", "Au", "Au", "Au", "Au", "Au", "Au", "Au", "Au", "Au", "Au", "Au", "Au", "Au", "Au", "Au", "Au", "Au", "Au", "Au"], "cell": [[8.748961, 0.0, 0.0], [0.0, 9.672341, 0.0], [-1.45816, 0.322411, 20.203903]], "positions": [[1.462733, 0.82337, 15.901835], [1.465332, 3.448402, 17.048125], [0.008065, 1.247848, 18.374719], [0.009498, 3.867455, 19.557189], [2.92593, 1.353698, 0.654838], [2.927363, 3.973306, 1.837307], [1.470097, 1.772751, 3.163901], [1.472696, 4.397784, 4.310191], [0.010022, 3.039723, 14.536268], [1.473554, 0.843399, 13.15572], [1.470501, 3.47619, 12.028495], [0.010741, 1.298794, 10.679949], [2.924688, 3.92236, 9.532078], [1.464928, 1.744964, 8.183531], [1.461875, 4.377754, 7.056307], [2.925407, 2.181431, 5.675758], [2.920893, 5.65954, 15.901835], [2.923492, 8.284573, 17.048125], [1.466226, 6.084018, 18.374719], [1.467659, 8.703626, 19.557189], [4.384091, 6.189869, 0.654838], [4.385524, 8.809476, 1.837307], [2.928257, 6.608922, 3.163901], [2.930856, 9.233954, 4.310191], [1.468182, 7.875893, 14.536268], [2.931714, 5.67957, 13.15572], [2.928662, 8.31236, 12.028495], [1.468901, 6.134964, 10.679949], [4.382848, 8.75853, 9.532078], [2.923088, 6.581134, 8.183531], [2.920035, 9.213925, 7.056307], [4.383567, 7.017601, 5.675758], [4.379053, 0.82337, 15.901835], [4.381652, 3.448402, 17.048125], [2.924386, 1.247848, 18.374719], [2.925819, 3.867455, 19.557189], [5.842251, 1.353698, 0.654838], [5.843684, 3.973306, 1.837307], [4.386417, 1.772751, 3.163901], [4.389017, 4.397784, 4.310191], [2.926343, 3.039723, 14.536268], [4.389874, 0.843399, 13.15572], [4.386822, 3.47619, 12.028495], [2.927061, 1.298794, 10.679949], [5.841008, 3.92236, 9.532078], [4.381248, 1.744964, 8.183531], [4.378195, 4.377754, 7.056307], [5.841727, 2.181431, 5.675758], [5.837213, 5.65954, 15.901835], [5.839812, 8.284573, 17.048125], [4.382546, 6.084018, 18.374719], [4.383979, 8.703626, 19.557189], [7.300411, 6.189869, 0.654838], [7.301844, 8.809476, 1.837307], [5.844578, 6.608922, 3.163901], [5.847177, 9.233954, 4.310191], [4.384503, 7.875893, 14.536268], [5.848035, 5.67957, 13.15572], [5.844982, 8.31236, 12.028495], [4.385221, 6.134964, 10.679949], [7.299168, 8.75853, 9.532078], [5.839408, 6.581134, 8.183531], [5.836355, 9.213925, 7.056307], [7.299887, 7.017601, 5.675758], [7.295373, 0.82337, 15.901835], [7.297973, 3.448402, 17.048125], [5.840706, 1.247848, 18.374719], [5.842139, 3.867455, 19.557189], [0.00961, 1.353698, 0.654838], [0.011043, 3.973306, 1.837307], [7.302738, 1.772751, 3.163901], [7.305337, 4.397784, 4.310191], [5.842663, 3.039723, 14.536268], [7.306195, 0.843399, 13.15572], [7.303142, 3.47619, 12.028495], [5.843382, 1.298794, 10.679949], [0.008368, 3.92236, 9.532078], [7.297568, 1.744964, 8.183531], [7.294516, 4.377754, 7.056307], [0.009086, 2.181431, 5.675758], [0.004572, 5.65954, 15.901835], [0.007172, 8.284573, 17.048125], [7.298866, 6.084018, 18.374719], [7.300299, 8.703626, 19.557189], [1.46777, 6.189869, 0.654838], [1.469203, 8.809476, 1.837307], [0.011937, 6.608922, 3.163901], [0.014536, 9.233954, 4.310191], [7.300823, 7.875893, 14.536268], [0.015394, 5.67957, 13.15572], [0.012341, 8.31236, 12.028495], [7.301542, 6.134964, 10.679949], [1.466528, 8.75853, 9.532078], [0.006767, 6.581134, 8.183531], [0.003715, 9.213925, 7.056307], [1.467247, 7.017601, 5.675758]]}}, {"cell": "Σ11(113) tilt boundary with one Ru", "site": "in place of one Au, 0.0 Å from site 2, with like sites only 2.92 Å apart, 12 neighbours at 2.83–2.95 Å and the next at 4.11, +1.9 µB", "energy_from_the_grain_eV": 0.009, "dft_version": "0.2.0", "k_mesh": [4, 4, 2], "energy_eV": -1256420.9120784244, "stress_GPa": [[1.7052, 0.0169, -0.0518], [0.0169, 1.2606, -0.0842], [-0.0518, -0.0842, 0.4253]], "total_site_moment_bohr_magnetons": 2.02, "start_made_by": "relaxation in the learned potential PET-OMat", "start_angstrom": {"symbols": ["Au", "Au", "Au", "Au", "Au", "Au", "Au", "Au", "Au", "Au", "Au", "Au", "Au", "Au", "Au", "Au", "Au", "Au", "Au", "Au", "Au", "Au", "Au", "Au", "Au", "Au", "Au", "Au", "Au", "Au", "Au", "Au", "Au", "Au", "Au", "Au", "Au", "Au", "Au", "Au", "Au", "Au", "Au", "Au", "Au", "Au", "Au", "Au", "Au", "Au", "Au", "Au", "Au", "Au", "Au", "Au", "Au", "Au", "Ru", "Au", "Au", "Au", "Au", "Au", "Au", "Au", "Au", "Au", "Au", "Au", "Au", "Au", "Au", "Au", "Au", "Au", "Au", "Au", "Au", "Au", "Au", "Au", "Au", "Au", "Au", "Au", "Au", "Au", "Au", "Au", "Au", "Au", "Au", "Au", "Au", "Au"], "cell": [[8.748961, 0.0, 0.0], [0.0, 9.672341, 0.0], [-1.45816, 0.322411, 20.203903]], "positions": [[1.462294, 0.788572, 15.890559], [1.462681, 3.423167, 17.043982], [0.010483, 1.233338, 18.370564], [0.00788, 3.86133, 19.559447], [2.924389, 1.355239, 0.656138], [2.926864, 3.983812, 1.841031], [1.469076, 1.790151, 3.169872], [1.473829, 4.422449, 4.319223], [0.001501, 2.982505, 14.532667], [1.474691, 0.799644, 13.140354], [1.474991, 3.453139, 12.033808], [0.024997, 1.334781, 10.673885], [2.942559, 3.975157, 9.552085], [1.471094, 1.790151, 8.187444], [1.463968, 4.418757, 7.069591], [2.92579, 2.208488, 5.68674], [2.917284, 5.63283, 15.904706], [2.932094, 8.260616, 17.023284], [1.465707, 6.071255, 18.378925], [1.469396, 8.698637, 19.546136], [4.385006, 6.195413, 0.656341], [4.381136, 8.819984, 1.845426], [2.929639, 6.628229, 3.169696], [2.924293, 9.257294, 4.32861], [1.467546, 7.832623, 14.5247], [2.921744, 5.634854, 13.162697], [2.958645, 8.290175, 12.025747], [1.473067, 6.154906, 10.69384], [4.401811, 8.781216, 9.57211], [2.930377, 6.616068, 8.202406], [2.933197, 9.243317, 7.084226], [4.38081, 7.043608, 5.683722], [4.381517, 0.80735, 15.900085], [4.379567, 3.433246, 17.048204], [2.922436, 1.232834, 18.370267], [2.926384, 3.86026, 19.559068], [5.840668, 1.355773, 0.658609], [5.84401, 3.982983, 1.842933], [4.384467, 1.78815, 3.172342], [4.388945, 4.417381, 4.317746], [2.934386, 2.983461, 14.531132], [4.417117, 0.779596, 13.142694], [4.398273, 3.459614, 12.048385], [2.922847, 1.333831, 10.675217], [5.846208, 3.928814, 9.55792], [4.388105, 1.774929, 8.19883], [4.377884, 4.404258, 7.067878], [5.842117, 2.20708, 5.689147], [5.831764, 5.654446, 15.903272], [5.839794, 8.273269, 17.042792], [4.380534, 6.078941, 18.372868], [4.382545, 8.702068, 19.558724], [7.300212, 6.19671, 0.655935], [7.3022, 8.820839, 1.847522], [5.845267, 6.62696, 3.170312], [5.843668, 9.254582, 4.321429], [4.407234, 7.863708, 14.484237], [5.851808, 5.710585, 13.14888], [5.846982, 8.303384, 12.006871], [4.413121, 6.174833, 10.708571], [7.287269, 8.781625, 9.573133], [5.841277, 6.595792, 8.175721], [5.842144, 9.239732, 7.073507], [7.302758, 7.044542, 5.685214], [7.291465, 0.806747, 15.900248], [7.294181, 3.432488, 17.048691], [5.840716, 1.240481, 18.375392], [5.841992, 3.866908, 19.560782], [0.007435, 1.35724, 0.657936], [0.01111, 3.984819, 1.844527], [7.301926, 1.788917, 3.174881], [7.305121, 4.418676, 4.318959], [5.841706, 3.048335, 14.534404], [7.282695, 0.778999, 13.142526], [7.300943, 3.460153, 12.049635], [5.848075, 1.278594, 10.706913], [-0.000175, 3.976079, 9.552336], [7.302268, 1.774979, 8.198173], [7.298921, 4.404677, 7.068647], [0.011812, 2.209943, 5.688137], [-0.004189, 5.632981, 15.905445], [-0.000697, 8.2609, 17.025362], [7.300146, 6.078356, 18.374517], [7.302443, 8.702534, 19.557866], [1.467054, 6.197183, 0.659217], [1.469192, 8.820573, 1.843672], [0.011377, 6.630443, 3.17311], [0.013451, 9.259139, 4.33067], [7.278292, 7.862903, 14.48474], [0.034689, 5.634541, 13.163313], [-0.012063, 8.289724, 12.0262], [7.280073, 6.175551, 10.709331], [1.470691, 8.789251, 9.550037], [0.003867, 6.615949, 8.204454], [0.002332, 9.242813, 7.08633], [1.467095, 7.051443, 5.690178]]}, "relaxed_by_dft_angstrom": {"symbols": ["Au", "Au", "Au", "Au", "Au", "Au", "Au", "Au", "Au", "Au", "Au", "Au", "Au", "Au", "Au", "Au", "Au", "Au", "Au", "Au", "Au", "Au", "Au", "Au", "Au", "Au", "Au", "Au", "Au", "Au", "Au", "Au", "Au", "Au", "Au", "Au", "Au", "Au", "Au", "Au", "Au", "Au", "Au", "Au", "Au", "Au", "Au", "Au", "Au", "Au", "Au", "Au", "Au", "Au", "Au", "Au", "Au", "Au", "Ru", "Au", "Au", "Au", "Au", "Au", "Au", "Au", "Au", "Au", "Au", "Au", "Au", "Au", "Au", "Au", "Au", "Au", "Au", "Au", "Au", "Au", "Au", "Au", "Au", "Au", "Au", "Au", "Au", "Au", "Au", "Au", "Au", "Au", "Au", "Au", "Au", "Au"], "cell": [[8.748961, 0.0, 0.0], [0.0, 9.672341, 0.0], [-1.45816, 0.322411, 20.203903]], "positions": [[1.465437, 0.803415, 15.904713], [1.465526, 3.431852, 17.052166], [0.005793, 1.233889, 18.374585], [0.006411, 3.861153, 19.560882], [2.924185, 1.358406, 0.656573], [2.925433, 3.98632, 1.844728], [1.468468, 1.794134, 3.169649], [1.471394, 4.426818, 4.318832], [0.010485, 3.013867, 14.535093], [1.474419, 0.819502, 13.155927], [1.472428, 3.462125, 12.031944], [0.017661, 1.311526, 10.688142], [2.933776, 3.946937, 9.544701], [1.469245, 1.766699, 8.193193], [1.467141, 4.402843, 7.066627], [2.927516, 2.203666, 5.685205], [2.922867, 5.643985, 15.903793], [2.929597, 8.26351, 17.042949], [1.464339, 6.0724, 18.380914], [1.466955, 8.698645, 19.559155], [4.385646, 6.194444, 0.655686], [4.38332, 8.821442, 1.844808], [2.928812, 6.63387, 3.165998], [2.924631, 9.260896, 4.322763], [1.470313, 7.853587, 14.535687], [2.922364, 5.657738, 13.158941], [2.950909, 8.301837, 12.025671], [1.470221, 6.144627, 10.689965], [4.401956, 8.769312, 9.561704], [2.929557, 6.601305, 8.199139], [2.934088, 9.233736, 7.077049], [4.385879, 7.040078, 5.682198], [4.383641, 0.811038, 15.90501], [4.381749, 3.431918, 17.050813], [2.924349, 1.233766, 18.375647], [2.923622, 3.860465, 19.564131], [5.842063, 1.354715, 0.656453], [5.842334, 3.982868, 1.842808], [4.384862, 1.791856, 3.168111], [4.386891, 4.421322, 4.315644], [2.930281, 3.015522, 14.535281], [4.410763, 0.800025, 13.154061], [4.391997, 3.46782, 12.039391], [2.924761, 1.310938, 10.686744], [5.8448, 3.926003, 9.546604], [4.385147, 1.766442, 8.198693], [4.382717, 4.39886, 7.064721], [5.845096, 2.20656, 5.684105], [5.837775, 5.644968, 15.894593], [5.838879, 8.264208, 17.04249], [4.381054, 6.068732, 18.371112], [4.383378, 8.694527, 19.559439], [7.300249, 6.190854, 0.654778], [7.302778, 8.819165, 1.842141], [5.845387, 6.628713, 3.167102], [5.844265, 9.255964, 4.314587], [4.405038, 7.880356, 14.498006], [5.848753, 5.712675, 13.145278], [5.846473, 8.310969, 12.013613], [4.404502, 6.160129, 10.701504], [7.289704, 8.770495, 9.564593], [5.842261, 6.597006, 8.181353], [5.843803, 9.242587, 7.067072], [7.301736, 7.042022, 5.685484], [7.29594, 0.810372, 15.904876], [7.297643, 3.432549, 17.046566], [5.840042, 1.237678, 18.378442], [5.8416, 3.863725, 19.561965], [0.008725, 1.356381, 0.658006], [0.011084, 3.985268, 1.844849], [7.301245, 1.792636, 3.167494], [7.303755, 4.420735, 4.317274], [5.843207, 3.03778, 14.529369], [7.283566, 0.801606, 13.15334], [7.299619, 3.468778, 12.040533], [5.84467, 1.280679, 10.708711], [0.00575, 3.946289, 9.546411], [7.302117, 1.766325, 8.200551], [7.302181, 4.399547, 7.065061], [0.012377, 2.203641, 5.685356], [0.004423, 5.644683, 15.90175], [0.003697, 8.263615, 17.042112], [7.298393, 6.070999, 18.370453], [7.297575, 8.695388, 19.554841], [1.465074, 6.194494, 0.657878], [1.467732, 8.821037, 1.839631], [0.009663, 6.632304, 3.170797], [0.012544, 9.260497, 4.321686], [7.280186, 7.880931, 14.50174], [0.024847, 5.657007, 13.15765], [-0.007887, 8.302267, 12.032632], [7.286589, 6.162315, 10.699501], [1.468809, 8.772016, 9.544721], [0.00867, 6.601166, 8.197961], [0.003719, 9.234888, 7.077052], [1.470857, 7.049954, 5.686086]]}}, {"cell": "Σ11(113) tilt boundary with one Ru", "site": "in place of one Au, 0.0 Å from site 1, with like sites only 2.75 Å apart, 11 neighbours at 2.71–2.93 Å and the next at 4.01, +1.9 µB", "energy_from_the_grain_eV": 0.128, "dft_version": "0.2.0", "k_mesh": [4, 4, 2], "energy_eV": -1256420.7944323868, "stress_GPa": [[1.6814, 0.0102, -0.0381], [0.0102, 1.2744, -0.1199], [-0.0381, -0.1199, 0.3432]], "total_site_moment_bohr_magnetons": 2.03, "start_made_by": "relaxation in the learned potential PET-OMat", "start_angstrom": {"symbols": ["Au", "Au", "Au", "Au", "Au", "Au", "Au", "Au", "Au", "Au", "Au", "Au", "Au", "Au", "Au", "Au", "Au", "Au", "Au", "Au", "Au", "Au", "Au", "Au", "Au", "Au", "Au", "Au", "Au", "Au", "Au", "Au", "Au", "Au", "Au", "Au", "Au", "Au", "Au", "Au", "Au", "Au", "Au", "Au", "Au", "Au", "Au", "Au", "Au", "Au", "Au", "Au", "Au", "Au", "Au", "Au", "Au", "Au", "Au", "Au", "Au", "Au", "Au", "Au", "Au", "Au", "Au", "Au", "Au", "Au", "Au", "Ru", "Au", "Au", "Au", "Au", "Au", "Au", "Au", "Au", "Au", "Au", "Au", "Au", "Au", "Au", "Au", "Au", "Au", "Au", "Au", "Au", "Au", "Au", "Au", "Au"], "cell": [[8.748961, 0.0, 0.0], [0.0, 9.672341, 0.0], [-1.45816, 0.322411, 20.203903]], "positions": [[1.459673, 0.806576, 15.909711], [1.460383, 3.421875, 17.077381], [0.007855, 1.218123, 18.38815], [0.001939, 3.833054, 19.592484], [2.924564, 1.306102, 0.670069], [2.927477, 3.945192, 1.86998], [1.486468, 1.756873, 3.167426], [1.437371, 4.415007, 4.334872], [0.008869, 3.033383, 14.543548], [1.470518, 0.850199, 13.161391], [1.47365, 3.488456, 12.031141], [0.017275, 1.330252, 10.6759], [2.929285, 3.948883, 9.540965], [1.46687, 1.790872, 8.17384], [1.477178, 4.43738, 7.078762], [2.928218, 2.230306, 5.675416], [2.912212, 5.635565, 15.907608], [2.919532, 8.258675, 17.054695], [1.464612, 6.047597, 18.388647], [1.467934, 8.662454, 19.56961], [4.384245, 6.14794, 0.673204], [4.394815, 8.75955, 1.853072], [2.931126, 6.586253, 3.191685], [2.931242, 9.239225, 4.309653], [1.464812, 7.866927, 14.542328], [2.935663, 5.683747, 13.15891], [2.92935, 8.325319, 12.0332], [1.4705, 6.159472, 10.683029], [4.39056, 8.795384, 9.530968], [2.926884, 6.64261, 8.20001], [2.926754, 9.276136, 7.055689], [4.380939, 7.074209, 5.691259], [4.375189, 0.806775, 15.910065], [4.377555, 3.42505, 17.060415], [2.922311, 1.218618, 18.388881], [2.930714, 3.833246, 19.592118], [5.839654, 1.321408, 0.666764], [5.856295, 3.950794, 1.873868], [4.373278, 1.756354, 3.16752], [4.432808, 4.414229, 4.333657], [2.921598, 3.03062, 14.548308], [4.391397, 0.851097, 13.161036], [4.390178, 3.488843, 12.028176], [2.931402, 1.318919, 10.68337], [5.858598, 3.963838, 9.518256], [4.392758, 1.790649, 8.173234], [4.368925, 4.437836, 7.077531], [5.86359, 2.27093, 5.645953], [5.830302, 5.641448, 15.905122], [5.837299, 8.262423, 17.052597], [4.376951, 6.052736, 18.379397], [4.381731, 8.670797, 19.563495], [7.299829, 6.169741, 0.643062], [7.302484, 8.797254, 1.848458], [5.865914, 6.574582, 3.181062], [5.855849, 9.246584, 4.308674], [4.381079, 7.869422, 14.540774], [5.851793, 5.68658, 13.155625], [5.846297, 8.329109, 12.029339], [4.390764, 6.15982, 10.68138], [7.303433, 8.801239, 9.527179], [5.852812, 6.627768, 8.181902], [5.853053, 9.270902, 7.046947], [7.301078, 6.983611, 5.648537], [7.293466, 0.806972, 15.906245], [7.293608, 3.42304, 17.057815], [5.840389, 1.218982, 18.384047], [5.841899, 3.837602, 19.570897], [0.010175, 1.320647, 0.667328], [-0.001058, 3.950239, 1.874722], [7.303912, 1.805974, 3.174283], [7.309159, 4.415016, 4.255656], [5.838171, 3.035628, 14.537472], [7.305132, 0.854492, 13.154931], [7.307173, 3.492813, 12.026386], [5.845898, 1.330689, 10.675349], [0.001192, 3.963553, 9.519877], [7.304112, 1.807553, 8.176807], [7.297659, 4.427694, 6.97338], [-0.00704, 2.27066, 5.645584], [-0.001993, 5.635681, 15.909421], [0.005079, 8.258932, 17.053939], [7.300736, 6.051513, 18.380144], [7.303588, 8.670476, 19.563476], [1.466752, 6.1477, 0.673753], [1.461315, 8.758931, 1.853197], [-0.00402, 6.574578, 3.181044], [0.007545, 9.246729, 4.309557], [7.297637, 7.871206, 14.539345], [0.019049, 5.686197, 13.159997], [0.01247, 8.328697, 12.030827], [7.306444, 6.167103, 10.679575], [1.467498, 8.79496, 9.531938], [0.001183, 6.628214, 8.181782], [0.000996, 9.271937, 7.048227], [1.472466, 7.074387, 5.691739]]}, "relaxed_by_dft_angstrom": {"symbols": ["Au", "Au", "Au", "Au", "Au", "Au", "Au", "Au", "Au", "Au", "Au", "Au", "Au", "Au", "Au", "Au", "Au", "Au", "Au", "Au", "Au", "Au", "Au", "Au", "Au", "Au", "Au", "Au", "Au", "Au", "Au", "Au", "Au", "Au", "Au", "Au", "Au", "Au", "Au", "Au", "Au", "Au", "Au", "Au", "Au", "Au", "Au", "Au", "Au", "Au", "Au", "Au", "Au", "Au", "Au", "Au", "Au", "Au", "Au", "Au", "Au", "Au", "Au", "Au", "Au", "Au", "Au", "Au", "Au", "Au", "Au", "Ru", "Au", "Au", "Au", "Au", "Au", "Au", "Au", "Au", "Au", "Au", "Au", "Au", "Au", "Au", "Au", "Au", "Au", "Au", "Au", "Au", "Au", "Au", "Au", "Au"], "cell": [[8.748961, 0.0, 0.0], [0.0, 9.672341, 0.0], [-1.45816, 0.322411, 20.203903]], "positions": [[1.463848, 0.799575, 15.905409], [1.463003, 3.420045, 17.054945], [0.006451, 1.223015, 18.383528], [0.002263, 3.847852, 19.573185], [2.925652, 1.337425, 0.660528], [2.925213, 3.959864, 1.852349], [1.476639, 1.762921, 3.167204], [1.438571, 4.392638, 4.318404], [0.01115, 3.033529, 14.538105], [1.469385, 0.854435, 13.157837], [1.473082, 3.495128, 12.026302], [0.012884, 1.332121, 10.683767], [2.929296, 3.960941, 9.530626], [1.46905, 1.783527, 8.182424], [1.481501, 4.423572, 7.062726], [2.930883, 2.202419, 5.674894], [2.919379, 5.637301, 15.902063], [2.921448, 8.256502, 17.060647], [1.464465, 6.053652, 18.379305], [1.466179, 8.681257, 19.571081], [4.382105, 6.169667, 0.664763], [4.389139, 8.787165, 1.850853], [2.928348, 6.589414, 3.178262], [2.930072, 9.232561, 4.306428], [1.46809, 7.870863, 14.53884], [2.931015, 5.690794, 13.155411], [2.929011, 8.333555, 12.029201], [1.469203, 6.168535, 10.681764], [4.389264, 8.79635, 9.529478], [2.928576, 6.635597, 8.192737], [2.926729, 9.258069, 7.04935], [4.385454, 7.043994, 5.680414], [4.37957, 0.79772, 15.908264], [4.37841, 3.420076, 17.056247], [2.922993, 1.224567, 18.382538], [2.927497, 3.84783, 19.574314], [5.841529, 1.341717, 0.669877], [5.862843, 3.970823, 1.860854], [4.3811, 1.764106, 3.168069], [4.421972, 4.394307, 4.314891], [2.926562, 3.033504, 14.539157], [4.391285, 0.850932, 13.158765], [4.38782, 3.492196, 12.028104], [2.929154, 1.328696, 10.681867], [5.84893, 3.963151, 9.527963], [4.386779, 1.783988, 8.182644], [4.372534, 4.423761, 7.06041], [5.861813, 2.235418, 5.672802], [5.836501, 5.635235, 15.907215], [5.838169, 8.255593, 17.059974], [4.378073, 6.056397, 18.380215], [4.379672, 8.684029, 19.5718], [7.299356, 6.184598, 0.645559], [7.302249, 8.806587, 1.85279], [5.865607, 6.57565, 3.179555], [5.852974, 9.236946, 4.310455], [4.38405, 7.869435, 14.542118], [5.847041, 5.687568, 13.158939], [5.846101, 8.328513, 12.030263], [4.387982, 6.166731, 10.684196], [7.302455, 8.800628, 9.530537], [5.849041, 6.618934, 8.190198], [5.848679, 9.253917, 7.050912], [7.30356, 6.9859, 5.668273], [7.295943, 0.795879, 15.908496], [7.298725, 3.418196, 17.053475], [5.839307, 1.218126, 18.385621], [5.840558, 3.841867, 19.560511], [0.009823, 1.3411, 0.670173], [-0.009148, 3.970767, 1.862119], [7.303623, 1.807334, 3.187199], [7.306194, 4.392279, 4.313967], [5.840956, 3.031799, 14.543999], [7.303154, 0.853235, 13.158973], [7.302523, 3.493862, 12.034389], [5.844831, 1.331172, 10.681858], [0.007471, 3.961484, 9.529621], [7.302722, 1.79583, 8.188755], [7.302958, 4.420798, 7.018963], [0.000339, 2.230924, 5.673036], [0.002884, 5.637928, 15.905234], [0.008076, 8.257271, 17.05879], [7.298131, 6.056698, 18.380325], [7.30053, 8.683084, 19.568872], [1.468675, 6.170354, 0.663671], [1.464444, 8.786176, 1.851188], [-0.007552, 6.57401, 3.178885], [0.007203, 9.235208, 4.310323], [7.300592, 7.868387, 14.540352], [0.015742, 5.688391, 13.158991], [0.011819, 8.330922, 12.029435], [7.303986, 6.16579, 10.685585], [1.467962, 8.798523, 9.528756], [0.006172, 6.618918, 8.190263], [0.004205, 9.252157, 7.051147], [1.473785, 7.043409, 5.680477]]}}, {"cell": "Σ11(113) tilt boundary with one Ru", "site": "in place of one Au, 0.0 Å from site 3, with like sites only 2.92 Å apart, 12 neighbours at 2.89–2.98 Å and the next at 4.14, +2.0 µB", "energy_from_the_grain_eV": 0.181, "dft_version": "0.2.0", "k_mesh": [4, 4, 2], "energy_eV": -1256420.7417938642, "stress_GPa": [[1.7348, 0.0156, -0.0445], [0.0156, 1.2416, -0.0908], [-0.0445, -0.0908, 0.3485]], "total_site_moment_bohr_magnetons": 2.1, "start_made_by": "relaxation in the learned potential PET-OMat", "start_angstrom": {"symbols": ["Au", "Au", "Au", "Au", "Au", "Au", "Au", "Au", "Au", "Au", "Au", "Au", "Au", "Au", "Au", "Au", "Au", "Au", "Au", "Au", "Au", "Au", "Au", "Au", "Au", "Au", "Au", "Au", "Au", "Au", "Au", "Ru", "Au", "Au", "Au", "Au", "Au", "Au", "Au", "Au", "Au", "Au", "Au", "Au", "Au", "Au", "Au", "Au", "Au", "Au", "Au", "Au", "Au", "Au", "Au", "Au", "Au", "Au", "Au", "Au", "Au", "Au", "Au", "Au", "Au", "Au", "Au", "Au", "Au", "Au", "Au", "Au", "Au", "Au", "Au", "Au", "Au", "Au", "Au", "Au", "Au", "Au", "Au", "Au", "Au", "Au", "Au", "Au", "Au", "Au", "Au", "Au", "Au", "Au", "Au", "Au"], "cell": [[8.748961, 0.0, 0.0], [0.0, 9.672341, 0.0], [-1.45816, 0.322411, 20.203903]], "positions": [[1.468073, 0.821605, 15.908205], [1.463963, 3.44996, 17.056067], [0.010534, 1.246994, 18.380844], [0.009414, 3.869312, 19.569049], [2.923903, 1.362461, 0.662536], [2.929637, 3.98522, 1.851197], [1.479605, 1.756073, 3.178277], [1.466583, 4.384932, 4.313701], [0.009186, 3.039137, 14.541236], [1.470687, 0.845779, 13.160535], [1.472201, 3.478226, 12.027342], [0.012197, 1.294242, 10.680309], [2.929036, 3.935778, 9.527988], [1.477791, 1.728526, 8.179701], [1.456531, 4.366782, 7.064533], [2.926639, 2.206676, 5.679566], [2.917869, 5.660221, 15.904802], [2.927522, 8.283442, 17.054751], [1.466008, 6.084326, 18.384747], [1.468185, 8.704869, 19.562008], [4.385428, 6.199695, 0.672751], [4.385147, 8.832549, 1.827197], [2.944572, 6.626651, 3.211867], [2.956847, 9.228854, 4.325677], [1.469535, 7.873064, 14.537127], [2.933129, 5.682704, 13.153584], [2.927376, 8.317295, 12.031754], [1.47788, 6.140342, 10.660276], [4.385102, 8.7816, 9.552371], [2.940396, 6.600521, 8.146102], [2.949493, 9.210705, 7.0517], [4.381556, 7.092445, 5.682045], [4.383976, 0.822593, 15.906949], [4.381247, 3.448982, 17.054365], [2.927539, 1.252042, 18.381335], [2.926367, 3.873736, 19.567532], [5.844006, 1.362089, 0.662866], [5.843454, 3.984843, 1.851558], [4.384495, 1.815068, 3.177985], [4.389183, 4.467521, 4.335488], [2.924162, 3.043246, 14.539227], [4.388076, 0.851707, 13.158307], [4.38866, 3.483416, 12.026788], [2.927106, 1.309761, 10.680724], [5.843102, 3.934658, 9.527477], [4.383134, 1.788599, 8.176634], [4.380464, 4.445007, 7.038877], [5.837479, 2.206852, 5.678779], [5.834927, 5.657297, 15.905449], [5.843129, 8.278771, 17.058349], [4.3843, 6.084717, 18.384142], [4.389971, 8.704622, 19.564913], [7.294897, 6.192015, 0.686298], [7.298484, 8.807868, 1.852655], [5.829456, 6.627468, 3.213164], [5.817229, 9.230191, 4.324695], [4.386255, 7.878292, 14.539178], [5.851911, 5.682587, 13.153318], [5.848348, 8.315803, 12.032648], [4.387809, 6.146985, 10.672172], [7.297104, 8.757944, 9.526371], [5.824731, 6.599662, 8.145768], [5.809346, 9.209387, 7.050674], [7.265256, 7.009102, 5.680681], [7.299781, 0.817366, 15.907555], [7.296547, 3.446251, 17.053347], [5.84514, 1.246628, 18.381427], [5.842624, 3.869125, 19.568331], [0.009878, 1.348292, 0.664748], [0.011616, 3.964392, 1.847214], [7.291162, 1.755484, 3.177953], [7.313417, 4.3846, 4.313653], [5.841122, 3.041866, 14.537742], [7.304737, 0.844671, 13.160401], [7.304689, 3.477869, 12.027377], [5.847059, 1.308366, 10.680129], [0.011583, 3.913913, 9.534611], [7.288751, 1.7269, 8.178965], [7.304439, 4.364655, 7.064818], [0.008173, 2.162952, 5.681972], [0.000446, 5.655606, 15.901662], [0.011115, 8.27732, 17.053666], [7.299984, 6.079569, 18.393736], [7.304321, 8.697517, 19.569761], [1.475389, 6.192805, 0.685394], [1.474291, 8.808618, 1.852991], [0.013012, 6.604293, 3.187612], [0.011666, 9.221888, 4.319252], [7.301491, 7.871365, 14.540262], [0.017591, 5.679854, 13.1442], [0.013337, 8.31114, 12.026526], [7.298098, 6.140138, 10.659223], [1.4726, 8.758894, 9.527133], [0.008544, 6.577254, 8.170844], [0.005085, 9.202002, 7.05735], [1.500973, 7.010197, 5.680984]]}, "relaxed_by_dft_angstrom": {"symbols": ["Au", "Au", "Au", "Au", "Au", "Au", "Au", "Au", "Au", "Au", "Au", "Au", "Au", "Au", "Au", "Au", "Au", "Au", "Au", "Au", "Au", "Au", "Au", "Au", "Au", "Au", "Au", "Au", "Au", "Au", "Au", "Ru", "Au", "Au", "Au", "Au", "Au", "Au", "Au", "Au", "Au", "Au", "Au", "Au", "Au", "Au", "Au", "Au", "Au", "Au", "Au", "Au", "Au", "Au", "Au", "Au", "Au", "Au", "Au", "Au", "Au", "Au", "Au", "Au", "Au", "Au", "Au", "Au", "Au", "Au", "Au", "Au", "Au", "Au", "Au", "Au", "Au", "Au", "Au", "Au", "Au", "Au", "Au", "Au", "Au", "Au", "Au", "Au", "Au", "Au", "Au", "Au", "Au", "Au", "Au", "Au"], "cell": [[8.748961, 0.0, 0.0], [0.0, 9.672341, 0.0], [-1.45816, 0.322411, 20.203903]], "positions": [[1.467053, 0.820244, 15.907308], [1.465357, 3.444121, 17.058305], [0.007743, 1.246905, 18.384035], [0.008233, 3.871616, 19.569085], [2.925276, 1.359792, 0.665072], [2.925512, 3.982452, 1.849991], [1.475472, 1.772192, 3.176274], [1.464064, 4.403018, 4.315619], [0.011067, 3.044017, 14.54161], [1.468493, 0.844671, 13.157945], [1.469681, 3.480745, 12.028033], [0.012084, 1.307722, 10.676555], [2.925063, 3.928791, 9.529041], [1.474107, 1.74227, 8.179801], [1.463546, 4.38226, 7.060128], [2.928034, 2.189356, 5.679232], [2.923724, 5.65425, 15.909353], [2.92673, 8.280727, 17.056421], [1.467092, 6.082131, 18.383591], [1.466777, 8.703559, 19.566664], [4.386823, 6.189897, 0.665558], [4.385316, 8.823031, 1.831088], [2.942507, 6.623022, 3.18869], [2.956275, 9.220386, 4.32292], [1.47046, 7.878647, 14.540284], [2.929013, 5.678967, 13.161605], [2.926874, 8.312097, 12.028814], [1.474582, 6.146071, 10.674407], [4.385087, 8.769618, 9.547214], [2.938786, 6.594831, 8.164501], [2.950942, 9.200604, 7.052928], [4.383868, 6.997839, 5.683578], [4.384886, 0.821009, 15.907191], [4.384879, 3.442921, 17.0582], [2.924185, 1.245462, 18.380977], [2.925627, 3.865943, 19.567469], [5.844314, 1.359219, 0.661305], [5.845826, 3.982077, 1.849936], [4.386776, 1.800082, 3.175814], [4.386057, 4.440288, 4.328995], [2.926437, 3.037063, 14.540864], [4.386603, 0.84209, 13.159003], [4.386459, 3.476279, 12.030182], [2.926146, 1.304028, 10.683954], [5.844629, 3.929563, 9.530024], [4.383453, 1.770795, 8.180728], [4.384191, 4.418657, 7.045652], [5.842541, 2.190323, 5.680357], [5.839023, 5.656405, 15.904872], [5.840975, 8.282501, 17.055695], [4.384542, 6.081096, 18.381018], [4.385397, 8.704724, 19.565152], [7.29614, 6.201457, 0.668711], [7.301358, 8.820001, 1.848625], [5.830643, 6.622839, 3.19382], [5.81926, 9.220621, 4.320615], [4.384488, 7.875933, 14.538678], [5.848894, 5.680411, 13.15682], [5.845244, 8.313497, 12.02887], [4.384255, 6.133933, 10.681304], [7.3007, 8.768344, 9.525967], [5.827867, 6.595241, 8.16934], [5.813472, 9.201001, 7.05052], [7.269905, 7.024896, 5.684473], [7.300231, 0.821353, 15.904461], [7.299413, 3.445686, 17.054882], [5.844596, 1.247198, 18.381427], [5.843476, 3.870465, 19.56859], [0.01037, 1.361978, 0.667979], [0.010365, 3.987477, 1.846226], [7.295779, 1.772674, 3.176836], [7.308595, 4.403365, 4.317282], [5.844093, 3.040537, 14.536973], [7.304415, 0.84639, 13.155196], [7.305598, 3.480614, 12.026623], [5.843992, 1.304981, 10.681367], [0.010794, 3.934741, 9.531758], [7.293871, 1.741283, 8.180758], [7.304084, 4.381971, 7.061752], [0.010671, 2.178881, 5.681529], [0.008127, 5.658248, 15.907897], [0.009906, 8.282024, 17.055037], [7.298319, 6.083066, 18.380526], [7.301442, 8.703454, 19.565446], [1.473061, 6.20032, 0.667967], [1.46977, 8.818164, 1.850884], [0.009225, 6.619424, 3.174253], [0.011903, 9.236417, 4.316684], [7.301304, 7.879197, 14.541322], [0.015226, 5.682439, 13.15686], [0.010811, 8.314318, 12.029029], [7.298278, 6.146828, 10.675157], [1.468544, 8.768147, 9.527699], [0.011151, 6.590093, 8.180905], [0.009537, 9.214742, 7.055903], [1.498527, 7.024584, 5.676059]]}}, {"cell": "clean Σ5(100) twist boundary", "k_mesh": [4, 4, 2], "energy_eV": -1316346.947718376, "stress_GPa": [[1.8846, -0.038, -0.0541], [-0.038, 1.7833, 0.018], [-0.0541, 0.018, 0.1908]], "total_site_moment_bohr_magnetons": 0.0, "start_made_by": "relaxation in the learned potential PET-OMat", "start_angstrom": {"symbols": ["Au", "Au", "Au", "Au", "Au", "Au", "Au", "Au", "Au", "Au", "Au", "Au", "Au", "Au", "Au", "Au", "Au", "Au", "Au", "Au", "Au", "Au", "Au", "Au", "Au", "Au", "Au", "Au", "Au", "Au", "Au", "Au", "Au", "Au", "Au", "Au", "Au", "Au", "Au", "Au", "Au", "Au", "Au", "Au", "Au", "Au", "Au", "Au", "Au", "Au", "Au", "Au", "Au", "Au", "Au", "Au", "Au", "Au", "Au", "Au", "Au", "Au", "Au", "Au", "Au", "Au", "Au", "Au", "Au", "Au", "Au", "Au", "Au", "Au", "Au", "Au", "Au", "Au", "Au", "Au", "Au", "Au", "Au", "Au", "Au", "Au", "Au", "Au", "Au", "Au", "Au", "Au", "Au", "Au", "Au", "Au", "Au", "Au", "Au", "Au"], "cell": [[8.748961, -2.91632, 0.0], [2.91632, 8.748961, 0.0], [1.749792, -0.583264, 21.268301]], "positions": [[10.52832, 2.248546, 17.20622], [4.685574, 2.324675, 16.860195], [4.673985, 5.31329, 17.206249], [7.675675, 2.337467, 17.205697], [10.43812, -0.601266, 17.205359], [11.928068, 3.802462, 19.191777], [6.127068, 3.735578, 19.197805], [9.05504, 0.870618, 19.289798], [3.24663, 0.924336, 19.188972], [3.276237, 3.7679, 19.193999], [0.018773, 0.001207, 0.010574], [10.527249, -0.582976, 21.277035], [10.520151, 2.338549, 21.267928], [2.93247, 2.913242, 0.02152], [2.925372, 5.834768, 0.012413], [1.524553, 1.449329, 2.097671], [10.176384, 1.483891, 2.09545], [10.205991, 4.327455, 2.100476], [4.397581, 4.381173, 1.99965], [7.325553, 1.516214, 2.091643], [2.9243, 3.003246, 4.083229], [3.014501, 5.853057, 4.08409], [5.776946, 2.914324, 4.083752], [8.778636, -0.061499, 4.0832], [8.767047, 2.927117, 4.429254], [2.695462, 1.97962, 14.71824], [10.855504, 3.252784, 14.71735], [4.333188, 4.31359, 14.71738], [6.668658, 2.67314, 14.717902], [9.053063, 0.868845, 15.063404], [4.685056, 2.32728, 12.633801], [4.145741, 6.396571, 12.731822], [9.364015, -1.114792, 12.734627], [8.74641, 2.862464, 12.725794], [11.046468, 1.177823, 12.729601], [9.642631, -3.206745, 10.644724], [9.058894, 0.871101, 10.633778], [2.635133, 2.047729, 10.646564], [10.817488, 3.204062, 10.642885], [4.393726, 4.380691, 10.655671], [8.767564, 2.924512, 8.655648], [2.406153, 4.073968, 8.559848], [4.706211, 2.389328, 8.563655], [4.088606, 6.366584, 8.554822], [9.30688, -1.14478, 8.557627], [10.757159, 3.272172, 6.571209], [4.399557, 4.382946, 6.226045], [6.783963, 2.578652, 6.571547], [9.119432, 0.938202, 6.572069], [2.597117, 1.999008, 6.572098], [4.695679, -0.667775, 17.20622], [10.518215, 5.240995, 16.860195], [7.590305, -0.519351, 17.206249], [1.843034, -0.578853, 17.205697], [7.521799, 5.231375, 17.205359], [6.095427, 0.886142, 19.191777], [9.043388, -2.097063, 19.197805], [6.138719, 6.703259, 19.289798], [9.079271, 3.840657, 19.188972], [9.108878, 6.684221, 19.193999], [5.851414, 2.917528, 0.010574], [7.610928, 5.249665, 21.277035], [4.68751, -0.577771, 21.267928], [8.765111, 5.829563, 0.02152], [5.841692, 0.002127, 0.012413], [7.357194, 4.36565, 2.097671], [4.343743, -1.432429, 2.09545], [4.37335, 1.411135, 2.100476], [7.313901, -1.451468, 1.99965], [4.409232, 7.348855, 2.091643], [8.756941, 5.919566, 4.083229], [5.930821, 0.020416, 4.08409], [11.609587, 5.830644, 4.083752], [5.862316, 5.771142, 4.0832], [2.934406, 0.010796, 4.429254], [8.528103, 4.89594, 14.71824], [5.022863, 0.336463, 14.71735], [7.249509, -1.519051, 14.71738], [9.584978, -3.159501, 14.717902], [6.136743, 6.701486, 15.063404], [10.517697, 5.2436, 12.633801], [7.062061, 0.56393, 12.731822], [6.447695, 4.717849, 12.734627], [2.913769, -0.053857, 12.725794], [5.213827, -1.738497, 12.729601], [6.72631, 2.625896, 10.644724], [6.142574, 6.703742, 10.633778], [8.467774, 4.96405, 10.646564], [4.984847, 0.287742, 10.642885], [7.310047, -1.45195, 10.655671], [2.934923, 0.008191, 8.655648], [5.322473, -1.758673, 8.559848], [10.538852, 5.305648, 8.563655], [7.004926, 0.533943, 8.554822], [6.39056, 4.687861, 8.557627], [4.924518, 0.355851, 6.571209], [7.315878, -1.449695, 6.226045], [3.867642, 8.411293, 6.571547], [6.203112, 6.770843, 6.572069], [8.429758, 4.915328, 6.572098]]}, "relaxed_by_dft_angstrom": {"symbols": ["Au", "Au", "Au", "Au", "Au", "Au", "Au", "Au", "Au", "Au", "Au", "Au", "Au", "Au", "Au", "Au", "Au", "Au", "Au", "Au", "Au", "Au", "Au", "Au", "Au", "Au", "Au", "Au", "Au", "Au", "Au", "Au", "Au", "Au", "Au", "Au", "Au", "Au", "Au", "Au", "Au", "Au", "Au", "Au", "Au", "Au", "Au", "Au", "Au", "Au", "Au", "Au", "Au", "Au", "Au", "Au", "Au", "Au", "Au", "Au", "Au", "Au", "Au", "Au", "Au", "Au", "Au", "Au", "Au", "Au", "Au", "Au", "Au", "Au", "Au", "Au", "Au", "Au", "Au", "Au", "Au", "Au", "Au", "Au", "Au", "Au", "Au", "Au", "Au", "Au", "Au", "Au", "Au", "Au", "Au", "Au", "Au", "Au", "Au", "Au"], "cell": [[8.748961, -2.91632, 0.0], [2.91632, 8.748961, 0.0], [1.749792, -0.583264, 21.268301]], "positions": [[10.526207, 2.264002, 17.208182], [4.684093, 2.327112, 16.847706], [4.674184, 5.304876, 17.207951], [7.659124, 2.337966, 17.210229], [10.451172, -0.59909, 17.207412], [11.932421, 3.810074, 19.191038], [6.125629, 3.748337, 19.205041], [9.05925, 0.8701, 19.289341], [3.245659, 0.915497, 19.188831], [3.271506, 3.769402, 19.191925], [0.018774, 0.001207, 0.010574], [10.532606, -0.584734, 21.27878], [10.524332, 2.340078, 21.271041], [2.928289, 2.911713, 0.018408], [2.920015, 5.836526, 0.010669], [1.5202, 1.441717, 2.098411], [10.181115, 1.48239, 2.097524], [10.206961, 4.336295, 2.100617], [4.393371, 4.381691, 2.000107], [7.326992, 1.503454, 2.084407], [2.926414, 2.98779, 4.081267], [3.001449, 5.850881, 4.082037], [5.793497, 2.913825, 4.07922], [8.778437, -0.053084, 4.081498], [8.768527, 2.92468, 4.441743], [2.686326, 1.989192, 14.716188], [10.850295, 3.246172, 14.715649], [4.344153, 4.324686, 14.715418], [6.682198, 2.663608, 14.71337], [9.05571, 0.869907, 15.075893], [4.681378, 2.329391, 12.634258], [4.146825, 6.405272, 12.732562], [9.359488, -1.122446, 12.734768], [8.755216, 2.871808, 12.718558], [11.051153, 1.176186, 12.731675], [9.642631, -3.206745, 10.644724], [9.061322, 0.867369, 10.63689], [2.629792, 2.049537, 10.64482], [10.822828, 3.202255, 10.644629], [4.391299, 4.384423, 10.652558], [8.771243, 2.922401, 8.655191], [2.401467, 4.075605, 8.557774], [4.697404, 2.379983, 8.570891], [4.093133, 6.374237, 8.554681], [9.305796, -1.153481, 8.556887], [10.766295, 3.262599, 6.573261], [4.396911, 4.381885, 6.213555], [6.770423, 2.588183, 6.576078], [9.108468, 0.927105, 6.574031], [2.602325, 2.005619, 6.5738], [4.693566, -0.652319, 17.208182], [10.516734, 5.243432, 16.847706], [7.590505, -0.527765, 17.207951], [1.826484, -0.578354, 17.210229], [7.534852, 5.233551, 17.207412], [6.09978, 0.893754, 19.191038], [9.041949, -2.084303, 19.205041], [6.142929, 6.702741, 19.289341], [9.0783, 3.831817, 19.188831], [9.104147, 6.685722, 19.191925], [5.851414, 2.917528, 0.010574], [7.616285, 5.247906, 21.27878], [4.691691, -0.576242, 21.271041], [8.760929, 5.828033, 0.018408], [5.836336, 0.003885, 0.010669], [7.352841, 4.358038, 2.098411], [4.348474, -1.433931, 2.097524], [4.374321, 1.419974, 2.100617], [7.309692, -1.450949, 2.000107], [4.410671, 7.336095, 2.084407], [8.759055, 5.90411, 4.081267], [5.917769, 0.018241, 4.082037], [11.626137, 5.830146, 4.07922], [5.862116, 5.779556, 4.081498], [2.935887, 0.008359, 4.441743], [8.518966, 4.905513, 14.716188], [5.017655, 0.329852, 14.715649], [7.260473, -1.507954, 14.715418], [9.598518, -3.169032, 14.71337], [6.139389, 6.702547, 15.075893], [10.514018, 5.245711, 12.634258], [7.063145, 0.572632, 12.732562], [6.443167, 4.710195, 12.734768], [2.922576, -0.044512, 12.718558], [5.218513, -1.740134, 12.731675], [6.72631, 2.625896, 10.644724], [6.145001, 6.700009, 10.63689], [8.462433, 4.965857, 10.64482], [4.990188, 0.285934, 10.644629], [7.307619, -1.448218, 10.652558], [2.938603, 0.00608, 8.655191], [5.317788, -1.757035, 8.557774], [10.530045, 5.296304, 8.570891], [7.009453, 0.541597, 8.554681], [6.389475, 4.67916, 8.556887], [4.933654, 0.346279, 6.573261], [7.313232, -1.450756, 6.213555], [3.854103, 8.420824, 6.576078], [6.192147, 6.759746, 6.574031], [8.434966, 4.92194, 6.5738]]}}, {"cell": "Σ5(100) twist boundary with one Ru", "site": "in place of one Au, 0.0 Å from site 5, 12 neighbours at 2.85–2.90 Å and the next at 4.10, +1.8 µB", "energy_from_the_grain_eV": 0.018, "dft_version": "0.2.0", "k_mesh": [4, 4, 2], "energy_eV": -1309072.747425886, "stress_GPa": [[2.0884, -0.0359, -0.0315], [-0.0359, 1.9882, 0.0058], [-0.0315, 0.0058, 0.3851]], "total_site_moment_bohr_magnetons": 1.91, "start_made_by": "relaxation in the learned potential PET-OMat", "start_angstrom": {"symbols": ["Au", "Au", "Au", "Au", "Au", "Au", "Au", "Au", "Au", "Au", "Au", "Au", "Au", "Au", "Au", "Au", "Au", "Au", "Au", "Au", "Au", "Au", "Au", "Au", "Au", "Au", "Au", "Au", "Au", "Au", "Au", "Au", "Au", "Au", "Au", "Au", "Au", "Au", "Au", "Au", "Au", "Au", "Au", "Au", "Au", "Au", "Au", "Au", "Au", "Au", "Au", "Au", "Au", "Au", "Au", "Au", "Au", "Au", "Au", "Au", "Au", "Au", "Au", "Au", "Au", "Au", "Au", "Au", "Au", "Au", "Au", "Au", "Au", "Au", "Au", "Au", "Au", "Au", "Au", "Au", "Ru", "Au", "Au", "Au", "Au", "Au", "Au", "Au", "Au", "Au", "Au", "Au", "Au", "Au", "Au", "Au", "Au", "Au", "Au", "Au"], "cell": [[8.748961, -2.91632, 0.0], [2.91632, 8.748961, 0.0], [1.749792, -0.583264, 21.268301]], "positions": [[10.557724, 2.257216, 17.184252], [4.683227, 2.330239, 16.847525], [4.6944, 5.308043, 17.204327], [7.668399, 2.322662, 17.203838], [10.450853, -0.589159, 17.204387], [11.948106, 3.811498, 19.181268], [6.137758, 3.740405, 19.20722], [9.066758, 0.870271, 19.285195], [3.249164, 0.916963, 19.18945], [3.284098, 3.770183, 19.192686], [0.02458, 0.003973, 0.008419], [10.53675, -0.583664, 21.277309], [10.536424, 2.339591, 21.270413], [2.935982, 2.908835, 0.027194], [2.93181, 5.83432, 0.00899], [1.525034, 1.441944, 2.102404], [10.186026, 1.481179, 2.103808], [10.218018, 4.336632, 2.097565], [4.402811, 4.37918, 2.00745], [7.330402, 1.498641, 2.088162], [2.929965, 2.984957, 4.093244], [3.006724, 5.850262, 4.085606], [5.799691, 2.909696, 4.089983], [8.78074, -0.050039, 4.091515], [8.765403, 2.921198, 4.453407], [2.68024, 1.926171, 14.719805], [10.77208, 3.276599, 14.686765], [4.261634, 4.336295, 14.722646], [6.679015, 2.747409, 14.723435], [9.054508, 0.873488, 15.073647], [4.678369, 2.340573, 12.659756], [4.049426, 6.432826, 12.712191], [9.338214, -1.206319, 12.710567], [8.764019, 2.975876, 12.692594], [10.983251, 1.117996, 12.758954], [9.616811, -3.216564, 10.667503], [9.054604, 0.877192, 10.650891], [2.631564, 2.034554, 10.673482], [10.799751, 3.239805, 10.668173], [4.359665, 4.393766, 10.677858], [8.765114, 2.938717, 8.666933], [2.381141, 4.087377, 8.592753], [4.690234, 2.395144, 8.597684], [4.081083, 6.375602, 8.563674], [9.312408, -1.152778, 8.574543], [10.760231, 3.250924, 6.574714], [4.392897, 4.385337, 6.228199], [6.756572, 2.599589, 6.600926], [9.092974, 0.924938, 6.592822], [2.606822, 2.017714, 6.596738], [4.689226, -0.658899, 17.201451], [10.515928, 5.244779, 16.88471], [7.57519, -0.525855, 17.192244], [1.835084, -0.556909, 17.188249], [7.535785, 5.207921, 17.188975], [6.100889, 0.887141, 19.193166], [9.043703, -2.07988, 19.195981], [6.150422, 6.701943, 19.285129], [9.091423, 3.818873, 19.178149], [9.102156, 6.676792, 19.182767], [5.861087, 2.912115, 0.011192], [7.627152, 5.240239, 21.2773], [4.696827, -0.58124, 21.272791], [8.767969, 5.824989, 0.012524], [5.838212, -0.001013, 0.007524], [7.361795, 4.352515, 2.103223], [4.353084, -1.439505, 2.101853], [4.380654, 1.415794, 2.109516], [7.312649, -1.449313, 2.002997], [4.419414, 7.331804, 2.087174], [8.770037, 5.89713, 4.082651], [5.91714, 0.013782, 4.096179], [11.635645, 5.831578, 4.079552], [5.871603, 5.774938, 4.095517], [2.942845, 0.010674, 4.454956], [8.528223, 4.987936, 14.683465], [5.084583, 0.340445, 14.722067], [7.319998, -1.512734, 14.686842], [9.570584, -3.225108, 14.687534], [6.135551, 6.711468, 15.074368], [10.505892, 5.258256, 12.631475], [7.119392, 0.655555, 12.758206], [6.365243, 4.781995, 12.763003], [2.988582, -0.09617, 12.746304], [5.305166, -1.743351, 12.704938], [6.715837, 2.664149, 10.669714], [6.138587, 6.710691, 10.649918], [8.484919, 4.993536, 10.665507], [5.008102, 0.300844, 10.666406], [7.320928, -1.462511, 10.673203], [2.93327, 0.00796, 8.678983], [5.321497, -1.743294, 8.56935], [10.530663, 5.312034, 8.52971], [7.011694, 0.550311, 8.588464], [6.395641, 4.695689, 8.593436], [4.937221, 0.354895, 6.594562], [7.313763, -1.448499, 6.218024], [3.865574, 8.423055, 6.576906], [6.190248, 6.762388, 6.590539], [8.41978, 4.924587, 6.576784]]}, "relaxed_by_dft_angstrom": {"symbols": ["Au", "Au", "Au", "Au", "Au", "Au", "Au", "Au", "Au", "Au", "Au", "Au", "Au", "Au", "Au", "Au", "Au", "Au", "Au", "Au", "Au", "Au", "Au", "Au", "Au", "Au", "Au", "Au", "Au", "Au", "Au", "Au", "Au", "Au", "Au", "Au", "Au", "Au", "Au", "Au", "Au", "Au", "Au", "Au", "Au", "Au", "Au", "Au", "Au", "Au", "Au", "Au", "Au", "Au", "Au", "Au", "Au", "Au", "Au", "Au", "Au", "Au", "Au", "Au", "Au", "Au", "Au", "Au", "Au", "Au", "Au", "Au", "Au", "Au", "Au", "Au", "Au", "Au", "Au", "Au", "Ru", "Au", "Au", "Au", "Au", "Au", "Au", "Au", "Au", "Au", "Au", "Au", "Au", "Au", "Au", "Au", "Au", "Au", "Au", "Au"], "cell": [[8.748961, -2.91632, 0.0], [2.91632, 8.748961, 0.0], [1.749792, -0.583264, 21.268301]], "positions": [[10.547145, 2.262398, 17.196582], [4.68831, 2.329777, 16.83871], [4.688635, 5.304029, 17.209437], [7.66529, 2.332333, 17.205588], [10.456416, -0.593444, 17.206291], [11.945536, 3.809533, 19.189114], [6.134508, 3.741395, 19.208666], [9.064334, 0.87091, 19.287981], [3.251351, 0.918951, 19.19242], [3.280657, 3.769602, 19.197007], [0.025654, 0.002028, 0.0126], [10.534873, -0.585203, 21.277735], [10.531053, 2.339268, 21.27162], [2.935122, 2.909385, 0.027765], [2.93116, 5.834889, 0.012123], [1.523747, 1.440472, 2.104055], [10.184979, 1.480934, 2.099401], [10.214755, 4.334821, 2.096532], [4.400939, 4.378427, 2.006917], [7.331997, 1.499761, 2.089222], [2.927575, 2.985689, 4.088138], [3.001653, 5.848943, 4.084504], [5.796468, 2.907599, 4.088096], [8.784907, -0.052996, 4.090587], [8.764954, 2.920547, 4.45403], [2.677827, 1.966569, 14.709914], [10.806475, 3.275537, 14.699907], [4.304681, 4.340656, 14.714185], [6.686285, 2.709441, 14.711537], [9.056211, 0.877534, 15.077362], [4.678029, 2.340385, 12.646071], [4.078074, 6.428834, 12.720592], [9.340554, -1.171476, 12.723023], [8.762527, 2.943337, 12.705574], [11.008748, 1.150364, 12.746428], [9.617599, -3.211984, 10.667665], [9.056217, 0.878077, 10.645764], [2.624446, 2.040554, 10.663384], [10.801155, 3.238004, 10.668546], [4.366934, 4.395277, 10.668165], [8.763597, 2.938445, 8.666275], [2.386549, 4.084265, 8.579958], [4.690442, 2.391311, 8.586607], [4.082606, 6.374674, 8.562062], [9.308473, -1.150093, 8.567145], [10.760581, 3.258598, 6.576352], [4.39207, 4.383631, 6.219528], [6.761111, 2.599255, 6.593689], [9.098678, 0.927462, 6.588807], [2.606384, 2.010803, 6.586793], [4.695871, -0.651656, 17.203447], [10.516456, 5.248118, 16.880279], [7.587214, -0.525923, 17.203039], [1.834216, -0.566639, 17.199691], [7.537476, 5.222745, 17.199949], [6.101899, 0.89007, 19.196234], [9.045592, -2.08265, 19.20059], [6.149898, 6.704142, 19.289937], [9.087596, 3.824404, 19.184459], [9.101814, 6.682551, 19.191475], [5.857432, 2.911833, 0.012889], [7.623487, 5.242048, 21.280995], [4.695494, -0.579623, 21.276137], [8.767552, 5.826014, 0.014525], [5.840452, -0.000969, 0.013044], [7.358786, 4.352892, 2.102025], [4.355068, -1.441113, 2.100334], [4.379495, 1.413856, 2.109489], [7.315756, -1.45302, 2.003476], [4.418867, 7.333062, 2.092522], [8.765831, 5.895162, 4.082251], [5.923412, 0.010644, 4.089925], [11.630742, 5.826946, 4.083213], [5.867536, 5.774208, 4.091847], [2.945317, 0.007696, 4.45041], [8.531095, 4.954263, 14.698099], [5.04559, 0.335451, 14.710942], [7.288368, -1.511488, 14.701257], [9.573119, -3.19287, 14.70155], [6.135741, 6.710554, 15.078254], [10.509711, 5.261293, 12.650788], [7.095147, 0.620653, 12.745187], [6.39897, 4.761176, 12.751202], [2.952353, -0.075629, 12.738035], [5.273998, -1.741985, 12.716235], [6.719517, 2.654966, 10.66289], [6.137454, 6.70976, 10.646179], [8.483493, 4.991989, 10.668354], [4.99674, 0.295793, 10.659107], [7.319677, -1.459388, 10.674543], [2.932774, 0.007927, 8.6705], [5.31987, -1.743574, 8.568947], [10.530512, 5.309352, 8.547452], [7.010598, 0.552089, 8.580096], [6.389272, 4.692972, 8.581105], [4.941935, 0.35644, 6.585717], [7.316634, -1.452874, 6.2179], [3.86599, 8.420007, 6.577165], [6.196085, 6.763426, 6.58482], [8.424162, 4.927173, 6.579385]]}}, {"cell": "Σ5(100) twist boundary with one Ru", "site": "in place of one Au, 0.1 Å from site 1, with like sites only 2.70 Å apart, 10 neighbours at 2.65–2.92 Å and the next at 3.81, +1.9 µB", "energy_from_the_grain_eV": 0.196, "dft_version": "0.2.0", "k_mesh": [4, 4, 2], "energy_eV": -1309072.5684852942, "stress_GPa": [[2.044, -0.0031, 0.0035], [-0.0031, 1.9619, -0.063], [0.0035, -0.063, 0.3942]], "total_site_moment_bohr_magnetons": 1.99, "start_made_by": "relaxation in the learned potential PET-OMat", "start_angstrom": {"symbols": ["Au", "Au", "Au", "Au", "Au", "Au", "Au", "Au", "Au", "Au", "Au", "Au", "Au", "Au", "Au", "Au", "Au", "Au", "Au", "Au", "Ru", "Au", "Au", "Au", "Au", "Au", "Au", "Au", "Au", "Au", "Au", "Au", "Au", "Au", "Au", "Au", "Au", "Au", "Au", "Au", "Au", "Au", "Au", "Au", "Au", "Au", "Au", "Au", "Au", "Au", "Au", "Au", "Au", "Au", "Au", "Au", "Au", "Au", "Au", "Au", "Au", "Au", "Au", "Au", "Au", "Au", "Au", "Au", "Au", "Au", "Au", "Au", "Au", "Au", "Au", "Au", "Au", "Au", "Au", "Au", "Au", "Au", "Au", "Au", "Au", "Au", "Au", "Au", "Au", "Au", "Au", "Au", "Au", "Au", "Au", "Au", "Au", "Au", "Au", "Au"], "cell": [[8.748961, -2.91632, 0.0], [2.91632, 8.748961, 0.0], [1.749792, -0.583264, 21.268301]], "positions": [[10.546936, 2.23943, 17.210057], [4.687356, 2.320644, 16.853108], [4.693719, 5.279591, 17.227568], [7.669021, 2.303209, 17.217852], [10.463106, -0.635449, 17.221665], [11.947345, 3.769356, 19.218214], [6.149971, 3.708616, 19.211109], [9.084741, 0.832618, 19.308473], [3.269131, 0.865211, 19.197783], [3.287172, 3.724518, 19.19432], [0.049099, -0.053047, 0.047449], [10.568307, -0.644069, 21.298317], [10.558106, 2.270002, 21.306545], [2.962054, 2.855127, 0.01017], [2.947641, 5.776059, 0.01198], [1.564868, 1.36235, 2.126662], [10.232063, 1.364742, 2.134504], [10.224496, 4.255113, 2.095454], [4.429265, 4.328917, 2.008679], [7.400992, 1.443427, 2.142621], [3.029072, 2.889317, 3.962616], [2.965124, 5.68899, 4.076565], [5.798602, 2.857596, 4.093033], [8.962225, -0.194134, 4.188407], [8.723099, 2.940755, 4.43701], [2.677936, 2.033511, 14.712929], [10.832552, 3.277008, 14.725718], [4.333867, 4.358569, 14.716418], [6.681107, 2.699189, 14.726814], [9.052689, 0.880284, 15.084169], [4.667995, 2.370783, 12.634956], [4.130358, 6.452413, 12.738085], [9.344451, -1.075154, 12.735985], [8.739035, 2.918955, 12.712567], [11.035898, 1.228529, 12.727661], [9.624883, -3.144796, 10.642226], [9.034543, 0.931853, 10.630219], [2.602073, 2.120772, 10.636986], [10.80175, 3.262853, 10.634329], [4.359445, 4.438679, 10.647019], [8.751676, 2.996806, 8.654159], [2.370382, 4.157196, 8.512336], [4.626208, 2.439025, 8.551099], [4.056728, 6.436977, 8.545266], [9.299254, -1.06071, 8.55643], [10.746108, 3.393563, 6.525029], [4.32037, 4.329269, 6.139613], [6.717646, 2.68135, 6.614183], [9.036047, 1.049015, 6.573905], [2.493092, 2.11653, 6.434537], [4.7141, -0.679838, 17.206833], [10.517094, 5.2362, 16.854568], [7.614325, -0.560465, 17.227979], [1.825149, -0.612405, 17.224013], [7.550635, 5.201264, 17.219177], [6.127535, 0.848004, 19.207785], [9.067943, -2.119255, 19.239078], [6.165953, 6.672702, 19.302585], [9.101897, 3.786784, 19.204938], [9.129915, 6.64755, 19.203319], [5.885947, 2.865112, 0.028255], [7.646668, 5.198908, 21.289299], [4.728165, -0.628437, 21.287011], [8.789951, 5.785993, 0.039553], [5.872554, -0.035616, 0.061965], [7.366275, 4.312051, 2.111615], [4.384161, -1.47336, 2.115837], [4.421186, 1.372087, 2.136894], [7.370243, -1.492593, 2.044495], [4.434082, 7.253738, 2.10372], [8.783828, 5.869455, 4.074715], [6.032156, -0.035873, 4.124508], [11.613941, 5.669722, 4.097679], [5.88738, 5.76657, 4.105571], [2.941688, 0.040181, 4.415228], [8.51085, 4.948982, 14.708926], [5.001369, 0.360372, 14.725037], [7.250498, -1.471837, 14.713233], [9.596106, -3.130802, 14.729282], [6.135048, 6.713675, 15.08529], [10.506169, 5.288878, 12.635281], [7.043634, 0.620611, 12.731396], [6.425428, 4.74983, 12.735995], [2.905932, 0.003484, 12.717321], [5.202304, -1.691595, 12.729057], [6.697823, 2.682797, 10.636228], [6.116666, 6.761772, 10.638803], [8.438533, 5.030931, 10.642855], [4.963146, 0.345595, 10.636829], [7.287909, -1.39021, 10.647596], [2.914593, 0.096606, 8.637468], [5.271358, -1.67474, 8.548221], [10.4983, 5.37248, 8.571992], [6.965543, 0.60028, 8.545986], [6.339051, 4.74872, 8.574222], [4.882077, 0.441064, 6.53179], [7.295386, -1.445465, 6.247347], [3.845524, 8.515772, 6.60484], [6.135045, 6.820084, 6.573575], [8.369625, 4.994668, 6.590372]]}, "relaxed_by_dft_angstrom": {"symbols": ["Au", "Au", "Au", "Au", "Au", "Au", "Au", "Au", "Au", "Au", "Au", "Au", "Au", "Au", "Au", "Au", "Au", "Au", "Au", "Au", "Ru", "Au", "Au", "Au", "Au", "Au", "Au", "Au", "Au", "Au", "Au", "Au", "Au", "Au", "Au", "Au", "Au", "Au", "Au", "Au", "Au", "Au", "Au", "Au", "Au", "Au", "Au", "Au", "Au", "Au", "Au", "Au", "Au", "Au", "Au", "Au", "Au", "Au", "Au", "Au", "Au", "Au", "Au", "Au", "Au", "Au", "Au", "Au", "Au", "Au", "Au", "Au", "Au", "Au", "Au", "Au", "Au", "Au", "Au", "Au", "Au", "Au", "Au", "Au", "Au", "Au", "Au", "Au", "Au", "Au", "Au", "Au", "Au", "Au", "Au", "Au", "Au", "Au", "Au", "Au"], "cell": [[8.748961, -2.91632, 0.0], [2.91632, 8.748961, 0.0], [1.749792, -0.583264, 21.268301]], "positions": [[10.552537, 2.237614, 17.200897], [4.691565, 2.323178, 16.85713], [4.699731, 5.280692, 17.227555], [7.674101, 2.305527, 17.216152], [10.463381, -0.636161, 17.218529], [11.94991, 3.76931, 19.207454], [6.153175, 3.706902, 19.214429], [9.08365, 0.836078, 19.29684], [3.271925, 0.870247, 19.191736], [3.289063, 3.729231, 19.193587], [0.052309, -0.044515, 0.034721], [10.560191, -0.633491, 21.285666], [10.549257, 2.286202, 21.286543], [2.956409, 2.858849, 0.010113], [2.947662, 5.787269, 0.011606], [1.569307, 1.394826, 2.128514], [10.226708, 1.396256, 2.114918], [10.227319, 4.265537, 2.097268], [4.410864, 4.323058, 2.010896], [7.374177, 1.45399, 2.120902], [2.989722, 2.932323, 4.056545], [2.990851, 5.733733, 4.08531], [5.772044, 2.854726, 4.101398], [8.890661, -0.126046, 4.136188], [8.737886, 2.916951, 4.434328], [2.679898, 2.036304, 14.713531], [10.829157, 3.285511, 14.72099], [4.324776, 4.3655, 14.718814], [6.677213, 2.710104, 14.730325], [9.052306, 0.885922, 15.079907], [4.668924, 2.376698, 12.640634], [4.126225, 6.454775, 12.737534], [9.341196, -1.074068, 12.738354], [8.732832, 2.922066, 12.715199], [11.03157, 1.229395, 12.730505], [9.622436, -3.154145, 10.645186], [9.034745, 0.923466, 10.638246], [2.607399, 2.110913, 10.64707], [10.796416, 3.256113, 10.635861], [4.363755, 4.437132, 10.653308], [8.747091, 2.979936, 8.654563], [2.372066, 4.135572, 8.538167], [4.64927, 2.435272, 8.557423], [4.062182, 6.424546, 8.55193], [9.286884, -1.089717, 8.568365], [10.739846, 3.348239, 6.542902], [4.342462, 4.360011, 6.189069], [6.743747, 2.658143, 6.6009], [9.061144, 1.002191, 6.577834], [2.52623, 2.067489, 6.513055], [4.721096, -0.682936, 17.202431], [10.51929, 5.239959, 16.851355], [7.617779, -0.557046, 17.222399], [1.837432, -0.612125, 17.216722], [7.548668, 5.200813, 17.214834], [6.126966, 0.846936, 19.203151], [9.068446, -2.128902, 19.221625], [6.169677, 6.671305, 19.298832], [9.104275, 3.796583, 19.192839], [9.130684, 6.649256, 19.201009], [5.881629, 2.867045, 0.024571], [7.642678, 5.19759, 21.29045], [4.723442, -0.626675, 21.284696], [8.788753, 5.78554, 0.034284], [5.870133, -0.036669, 0.038766], [7.365414, 4.306152, 2.113744], [4.377825, -1.476979, 2.107741], [4.395944, 1.37952, 2.134694], [7.359429, -1.489804, 2.020986], [4.4351, 7.271884, 2.102294], [8.78975, 5.86388, 4.071213], [5.986765, -0.038449, 4.102789], [11.630982, 5.73136, 4.080049], [5.892205, 5.747124, 4.102444], [2.951444, 0.032928, 4.420319], [8.5094, 4.954134, 14.706389], [5.001065, 0.369121, 14.725086], [7.244674, -1.468476, 14.712561], [9.593716, -3.122738, 14.730069], [6.133892, 6.720744, 15.078714], [10.5035, 5.290523, 12.634234], [7.041763, 0.622978, 12.736187], [6.421692, 4.756222, 12.738055], [2.902294, 0.006828, 12.720681], [5.199252, -1.687427, 12.729673], [6.698296, 2.68069, 10.641144], [6.120374, 6.759464, 10.640692], [8.437965, 5.024527, 10.643824], [4.964001, 0.344478, 10.641195], [7.282995, -1.397365, 10.653842], [2.916122, 0.075243, 8.647701], [5.284834, -1.68744, 8.551189], [10.501329, 5.353038, 8.567692], [6.975931, 0.593756, 8.554788], [6.352553, 4.74255, 8.570933], [4.907587, 0.415803, 6.546451], [7.308368, -1.443551, 6.229906], [3.841942, 8.476061, 6.590597], [6.15137, 6.812815, 6.570984], [8.385398, 4.98187, 6.582647]]}}, {"cell": "Σ5(100) twist boundary with one Ru", "site": "in place of one Au, 0.0 Å from site 2, 12 neighbours at 2.92–3.06 Å and the next at 4.09, +2.1 µB", "energy_from_the_grain_eV": 0.226, "dft_version": "0.2.0", "k_mesh": [4, 4, 2], "energy_eV": -1309072.5399219121, "stress_GPa": [[2.0088, -0.0332, -0.0508], [-0.0332, 1.9085, 0.018], [-0.0508, 0.018, 0.353]], "total_site_moment_bohr_magnetons": 2.21, "start_made_by": "relaxation in the learned potential PET-OMat", "start_angstrom": {"symbols": ["Au", "Au", "Au", "Au", "Au", "Au", "Au", "Au", "Au", "Au", "Au", "Au", "Au", "Au", "Au", "Au", "Au", "Au", "Au", "Au", "Au", "Au", "Au", "Au", "Ru", "Au", "Au", "Au", "Au", "Au", "Au", "Au", "Au", "Au", "Au", "Au", "Au", "Au", "Au", "Au", "Au", "Au", "Au", "Au", "Au", "Au", "Au", "Au", "Au", "Au", "Au", "Au", "Au", "Au", "Au", "Au", "Au", "Au", "Au", "Au", "Au", "Au", "Au", "Au", "Au", "Au", "Au", "Au", "Au", "Au", "Au", "Au", "Au", "Au", "Au", "Au", "Au", "Au", "Au", "Au", "Au", "Au", "Au", "Au", "Au", "Au", "Au", "Au", "Au", "Au", "Au", "Au", "Au", "Au", "Au", "Au", "Au", "Au", "Au", "Au"], "cell": [[8.748961, -2.91632, 0.0], [2.91632, 8.748961, 0.0], [1.749792, -0.583264, 21.268301]], "positions": [[10.53482, 2.258317, 17.209668], [4.682739, 2.329544, 16.858313], [4.684858, 5.299848, 17.220179], [7.66229, 2.337178, 17.216485], [10.455342, -0.605769, 17.218691], [11.938272, 3.810281, 19.197945], [6.1368, 3.750841, 19.223761], [9.061493, 0.869221, 19.295505], [3.245157, 0.907143, 19.208403], [3.28047, 3.764171, 19.199025], [0.017835, -0.012789, 0.041118], [10.537072, -0.578879, 21.291812], [10.531221, 2.341984, 21.261118], [2.924051, 2.919891, 0.043547], [2.924293, 5.833237, 0.022285], [1.520624, 1.447192, 2.110268], [10.172092, 1.487068, 2.128122], [10.212223, 4.322648, 2.128987], [4.400441, 4.384941, 2.015935], [7.337982, 1.521915, 2.114957], [2.968536, 2.955916, 4.08327], [2.952926, 5.820549, 4.09131], [5.85157, 2.947597, 4.083125], [8.754286, 0.000656, 4.090039], [8.771551, 2.927536, 4.359433], [2.684799, 2.000488, 14.720988], [10.838367, 3.253271, 14.715776], [4.340109, 4.335176, 14.721217], [6.680103, 2.66883, 14.719345], [9.052446, 0.870562, 15.082885], [4.683643, 2.335911, 12.638693], [4.137159, 6.411927, 12.734151], [9.355971, -1.113465, 12.741078], [8.748969, 2.879768, 12.711839], [11.049631, 1.186266, 12.730046], [9.638197, -3.191463, 10.653577], [9.065332, 0.875531, 10.63179], [2.634626, 2.058106, 10.653397], [10.816079, 3.216889, 10.636255], [4.387847, 4.388927, 10.645249], [8.767166, 2.928454, 8.647014], [2.415069, 4.095582, 8.548196], [4.725152, 2.371303, 8.559066], [4.055188, 6.394659, 8.547596], [9.318339, -1.114022, 8.550406], [10.711167, 3.361041, 6.523644], [4.394972, 4.382453, 6.213538], [6.814107, 2.50137, 6.528458], [9.192574, 0.983611, 6.527578], [2.647022, 2.017573, 6.590777], [4.696646, -0.650655, 17.218675], [10.513553, 5.241249, 16.853556], [7.595998, -0.531375, 17.222114], [1.824611, -0.583557, 17.223832], [7.545243, 5.236407, 17.219963], [6.100046, 0.901164, 19.203543], [9.050218, -2.083326, 19.227837], [6.152298, 6.699005, 19.307132], [9.084488, 3.835664, 19.194317], [9.113781, 6.693959, 19.211682], [5.862651, 2.923231, 0.021598], [7.636001, 5.245965, 21.308429], [4.699839, -0.573624, 21.280413], [8.769561, 5.827797, 0.03087], [5.850945, 0.020024, 0.03933], [7.376569, 4.3582, 2.127714], [4.361014, -1.433092, 2.113402], [4.38431, 1.428341, 2.111151], [7.316089, -1.446919, 2.017296], [4.415761, 7.332108, 2.101163], [8.798457, 5.853113, 4.087092], [5.890821, -0.012252, 4.087652], [11.662961, 5.866335, 4.083492], [5.835289, 5.810634, 4.088012], [2.936371, 0.009156, 4.459551], [8.507312, 4.912404, 14.716236], [5.014434, 0.335789, 14.724577], [7.252833, -1.501628, 14.725044], [9.592591, -3.16025, 14.725391], [6.135214, 6.706506, 15.087488], [10.506678, 5.255379, 12.636059], [7.060697, 0.577203, 12.733497], [6.435605, 4.713745, 12.73115], [2.919426, -0.042249, 12.734159], [5.216468, -1.736572, 12.73325], [6.724915, 2.622877, 10.635327], [6.134316, 6.705282, 10.642059], [8.45238, 4.97177, 10.635855], [4.989349, 0.284358, 10.650149], [7.306131, -1.441523, 10.645859], [2.936215, 0.013458, 8.674977], [5.301263, -1.78378, 8.544774], [10.51164, 5.320152, 8.561979], [7.019559, 0.528191, 8.545301], [6.368669, 4.671088, 8.550167], [4.934346, 0.297623, 6.589729], [7.309924, -1.447465, 6.21366], [3.841674, 8.479156, 6.598213], [6.129348, 6.75733, 6.595562], [8.332827, 4.876393, 6.522191]]}, "relaxed_by_dft_angstrom": {"symbols": ["Au", "Au", "Au", "Au", "Au", "Au", "Au", "Au", "Au", "Au", "Au", "Au", "Au", "Au", "Au", "Au", "Au", "Au", "Au", "Au", "Au", "Au", "Au", "Au", "Ru", "Au", "Au", "Au", "Au", "Au", "Au", "Au", "Au", "Au", "Au", "Au", "Au", "Au", "Au", "Au", "Au", "Au", "Au", "Au", "Au", "Au", "Au", "Au", "Au", "Au", "Au", "Au", "Au", "Au", "Au", "Au", "Au", "Au", "Au", "Au", "Au", "Au", "Au", "Au", "Au", "Au", "Au", "Au", "Au", "Au", "Au", "Au", "Au", "Au", "Au", "Au", "Au", "Au", "Au", "Au", "Au", "Au", "Au", "Au", "Au", "Au", "Au", "Au", "Au", "Au", "Au", "Au", "Au", "Au", "Au", "Au", "Au", "Au", "Au", "Au"], "cell": [[8.748961, -2.91632, 0.0], [2.91632, 8.748961, 0.0], [1.749792, -0.583264, 21.268301]], "positions": [[10.533333, 2.267749, 17.217248], [4.689306, 2.330731, 16.851926], [4.681024, 5.30853, 17.217624], [7.665107, 2.343666, 17.213699], [10.456718, -0.598863, 17.213683], [11.93925, 3.810509, 19.20155], [6.132045, 3.749255, 19.211451], [9.062752, 0.871731, 19.295523], [3.250256, 0.913803, 19.196516], [3.277601, 3.767259, 19.197505], [0.018575, -0.005652, 0.024998], [10.537775, -0.585066, 21.286234], [10.529796, 2.33894, 21.272404], [2.928466, 2.9176, 0.029964], [2.926541, 5.836486, 0.020819], [1.521085, 1.442027, 2.103455], [10.177645, 1.492195, 2.12231], [10.202613, 4.325897, 2.12558], [4.399937, 4.382503, 2.010535], [7.344904, 1.515911, 2.114467], [2.942312, 2.979095, 4.082666], [2.983791, 5.846308, 4.09141], [5.819472, 2.920899, 4.085961], [8.781026, -0.033132, 4.091268], [8.770617, 2.924069, 4.429437], [2.685406, 1.996305, 14.717989], [10.842627, 3.25167, 14.718822], [4.340461, 4.333203, 14.723301], [6.679912, 2.667806, 14.717646], [9.057472, 0.873453, 15.084205], [4.680013, 2.337086, 12.638329], [4.137513, 6.411088, 12.734669], [9.356172, -1.114023, 12.736331], [8.748784, 2.879297, 12.718801], [11.047475, 1.184865, 12.735109], [9.636064, -3.196745, 10.648076], [9.061196, 0.876187, 10.635659], [2.629146, 2.05779, 10.648212], [10.814538, 3.214082, 10.641244], [4.38567, 4.389909, 10.654677], [8.764897, 2.928528, 8.656413], [2.409378, 4.089437, 8.550622], [4.704851, 2.377006, 8.568026], [4.076487, 6.388258, 8.555762], [9.310719, -1.134452, 8.554645], [10.741531, 3.291603, 6.558399], [4.39561, 4.384213, 6.218124], [6.789448, 2.567854, 6.561496], [9.126863, 0.955429, 6.559788], [2.615476, 2.013535, 6.579806], [4.698626, -0.648372, 17.213485], [10.518197, 5.246829, 16.850087], [7.597388, -0.524934, 17.216711], [1.828113, -0.576035, 17.214835], [7.542083, 5.23943, 17.217661], [6.104104, 0.896134, 19.198761], [9.045776, -2.085357, 19.210245], [6.149262, 6.705753, 19.298683], [9.083745, 3.835548, 19.196773], [9.108566, 6.692698, 19.203146], [5.857475, 2.916888, 0.020944], [7.627806, 5.24444, 21.291566], [4.697787, -0.574574, 21.278821], [8.766289, 5.829966, 0.028141], [5.849926, 0.012137, 0.02638], [7.368739, 4.350888, 2.121763], [4.360617, -1.430971, 2.106087], [4.380216, 1.425928, 2.108382], [7.316847, -1.449987, 2.011364], [4.41859, 7.331103, 2.093391], [8.770786, 5.881399, 4.088238], [5.915993, 0.008108, 4.087519], [11.639984, 5.839772, 4.081358], [5.857392, 5.788373, 4.085182], [2.938754, 0.009246, 4.447028], [8.51312, 4.911579, 14.719846], [5.013736, 0.334483, 14.717562], [7.256935, -1.500414, 14.722506], [9.594669, -3.161249, 14.717427], [6.138406, 6.706392, 15.083463], [10.507506, 5.253287, 12.63694], [7.061651, 0.577283, 12.735551], [6.436396, 4.717126, 12.738342], [2.917915, -0.04171, 12.723936], [5.216732, -1.735899, 12.732495], [6.721571, 2.627014, 10.644385], [6.136786, 6.704478, 10.639981], [8.452612, 4.970662, 10.642354], [4.985724, 0.290172, 10.648265], [7.303517, -1.442601, 10.653003], [2.933523, 0.01213, 8.662524], [5.303845, -1.763311, 8.557009], [10.518464, 5.316911, 8.560803], [7.012055, 0.533203, 8.549], [6.371669, 4.676408, 8.550418], [4.933083, 0.333512, 6.579482], [7.310838, -1.451487, 6.218287], [3.850048, 8.440807, 6.583325], [6.170934, 6.76041, 6.582041], [8.40586, 4.902345, 6.558451]]}}], "run_times": ["r²SCAN equation of state in the DFT code (1 atoms): 14 s on 16 vCPUs (Intel Xeon).", "vibrations with the learned potential PET-OMat (108 atoms): 68 s on 16 vCPUs (Intel Xeon).", "search for sites, and vibrations, with the learned potential PET-OMat, 4 runs (96 to 108 atoms): 123 to 178 s each on 16 vCPUs (AMD EPYC, Intel Xeon).", "r²SCAN relaxation, 3 runs (96 to 108 atoms): 155 to 301 s each on 16 vCPUs (AMD EPYC, Intel Xeon).", "r²SCAN relaxation, 11 runs (96 to 108 atoms): 173 to 1,605 s each on 60 vCPUs (AMD EPYC).", "search for the boundary's structure with the learned potential PET-OMat, 3 runs (96 to 100 atoms): 54 to 71 s each on 16 vCPUs (AMD EPYC, Intel Xeon)."]}